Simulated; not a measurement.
{"material": "Ta in Rh at 550 K", "family": "solutes at the grain boundaries of liners, plugs and other chip metals", "design": {"metal": "Rh", "solute": "Ta", "kelvin": 550}, "subject": "A solute's segregation to high-angle grain boundaries of a metal", "method": "The DFT code: r²SCAN with PAW at 420 eV and Gaussian smearing of 0.2 eV, extrapolated to none, with spin where the host is Co, and a starting spin on solutes that may keep one. One solute lies in a crystal of 96 to 128 atoms, or at one of three high-angle boundaries in a periodic bicrystal of 80 to 112. The learned potential PET-OMat (or PET-MAD, for Ti, and for O and F in Co, Mo and W) picks up to four sites at each, and DFT relaxes them. The boundaries' widths, the harmonic vibrations and the thermal expansion come from such a potential. White and Coghlan's isotherm combines the sites. Each energy is corrected, from DFT's stress, for the strain that the cell would release if the grain could swell or the boundary widen. The boundary's stiffness is the potential's.", "check_against_measurements": {"summary": "No usable free energy of one solute was found measured in any of these metals, so the checks are on others. On fourteen pairs in Cu, Ni, Al, Pt and Nb, the change between two solutes was 0.28 eV off, against 0.46 for predicting no change, and on ten in Fe it was 0.55 against 0.35, mostly since P and S were 1.1 and 0.7 eV too strong, with nearly every large change in the right direction. The measured values were about 0.6 of ours, so the error grows with the strength. Four pairs in hcp metals were checked, which is too few for a verdict. Ca and Y in Mg (−0.37 and −0.25 eV) were near the −0.32 and −0.27 that we derived from single boundaries' profiles (Mouhib 2024, whose own value from the peak is about −0.16, and Robson 2016). Co and Cr in Zr were too strong by 1.2 and 0.5 eV, against tracer diffusion's −0.07 and 0 (Corvalán Moya 2007), and the cause is unchecked. In an as-grown Ru film, which needn't be at equilibrium, one impurity that segregates in our calculation wasn't enriched at the boundaries (Wang and co-workers). Nothing checks the deepest site or the added volume, and the clean boundaries' energies, which the reports print, failed a check against hot metals, by threefold in W and Mo.", "properties": {"free energy of segregation to the boundaries": {"bar": "unchecked", "least_change_taken_as_resolved": "0.7 eV"}}, "failed": {"a clean boundary's energy": "an error in a change of 0.60 in the logarithm, against a bar of 0.30 and 0.50 for predicting no change"}}, "limits": "Three ordered boundaries stand for a polycrystal's. The sites fill independently, so solutes neither attract nor repel one another, beyond their own images 5 to 10 Å away. Whether the solute would dissolve or precipitate isn't tested. A site is set aside if the boundary rebuilds around it and stays so without the solute. In the small cell one grain can slide about 1 Å towards a solute. Such sites are kept, and their number is rough. A solute with no preference comes out near −0.05 eV, since the sites that are counted can make several monolayers. The boundaries in Ti, hcp Co and Au include twins or other boundaries of low energy, since some that are more general rebuild in the potential. r²SCAN in the DFT code gives hcp Co a fault of −75 mJ/m², against a measured 27 (Korner 1983), and magnetises Pd, which is held nonmagnetic here. The causes are unchecked. A solute with spin starts from one state in each cell, and no lower one is sought. In test cells of non-magnetic metals, of which only Cu's had a grain boundary, other starts lowered none by more than 0.13 eV, except Co in Au (0.7 eV). At the twist boundaries of Ti and hcp Co, the k-mesh lacks some of the cell's symmetry along its long axis, which the DFT code may warn of. The effect wasn't measured.", "values": [{"property": "volume that one dissolved atom adds", "value": 3.491, "unit": "Å³"}, {"property": "free energy of segregation to the boundaries", "value": -0.189, "unit": "eV"}, {"property": "segregation energy at the deepest site that was calculated", "value": -0.204, "unit": "eV"}], "free_energy_of_segregation_eV_by_kelvin": {"400": -0.186, "500": -0.188, "600": -0.19, "700": -0.194, "800": -0.199, "900": -0.204}, "report": "Rh is fcc here, with a = 3.800 Å and a bulk modulus of 282 GPa.\nIn the grain, Ta (in place of one Rh, 12 neighbours at 2.69 Å and the next at 3.80) changes the volume by +3.49 Å³, or +25% of one Rh atom's. The learned potential PET-OMat relaxed that cell, and r²SCAN relaxed it further.\nThe energy to move one Ta from the grain to each site, without vibrations, so that a negative one attracts it. The learned potential PET-OMat picked and first relaxed these sites, and r²SCAN in the DFT code relaxed them further wherever its forces asked for that. A site's number names a place in that clean boundary, and is the same for every solute in this metal. Its count can take in other sites that are nearly alike.\n  Σ5(210) tilt, clean 1.48 J/m² at 0 K:\n    -0.15 eV, counted as 6.2 sites/nm² (in place of one Rh, 0.1 Å from site 4, 12 neighbours at 2.59–2.80 Å and the next at 3.64)\n    -0.12 eV, counted as 6.2 sites/nm² (in place of one Rh, 0.1 Å from site 4, 12 neighbours at 2.60–2.83 Å and the next at 3.66)\n    -0.09 eV, counted as 6.2 sites/nm² (in place of one Rh, 0.1 Å from site 3, 11 neighbours at 2.61–2.83 Å and the next at 3.51)\n  Σ9(221) tilt, clean 1.19 J/m² at 0 K:\n    -0.16 eV, counted as 9.2 sites/nm² (in place of one Rh, 0.0 Å from site 6, with like sites only 2.68 Å apart, 12 neighbours at 2.65–2.73 Å and the next at 3.77)\n    +0.01 eV, counted as 9.2 sites/nm² (in place of one Rh, 0.1 Å from site 2, with like sites only 2.69 Å apart, 11 neighbours at 2.50–3.07 Å and the next at 3.63)\n    +0.07 eV, counted as 9.2 sites/nm² (in place of one Rh, 0.1 Å from site 4, with like sites only 2.69 Å apart, 11 neighbours at 2.63–2.73 Å and the next at 3.65)\n  Σ5(100) twist, clean 1.22 J/m² at 0 K:\n    -0.20 eV, counted as 22.2 sites/nm² (in place of one Rh, 0.1 Å from site 3, with like sites only 2.67 Å apart, 12 neighbours at 2.63–2.75 Å and the next at 3.74)\n    +0.01 eV, counted as 5.5 sites/nm² (in place of one Rh, 0.0 Å from site 2, 12 neighbours at 2.72–2.80 Å and the next at 3.75)\n    +0.06 eV, counted as 22.2 sites/nm² (in place of one Rh, 0.1 Å from site 1, with like sites only 2.46 Å apart, 10 neighbours at 2.46–2.73 Å and the next at 3.35)\nTo the three boundaries together, at 550 K and a quarter of a monolayer, the free energy of segregation is -0.19 eV. It would be -0.18 without the vibrations and thermal expansion, which are the learned potential's, on the structures that it relaxed.", "cells": [{"cell": "clean grain", "k_mesh": [6, 6, 6], "energy_eV": -692849.3279165209, "stress_GPa": [[-0.2297, 0.0, -0.0], [0.0, -0.2297, 0.0], [-0.0, 0.0, -0.2297]], "total_site_moment_bohr_magnetons": 0.0, "start_made_by": "the ideal lattice", "start_angstrom": {"symbols": ["Rh", "Rh", "Rh", "Rh", "Rh", "Rh", "Rh", "Rh", "Rh", "Rh", "Rh", "Rh", "Rh", "Rh", "Rh", "Rh", "Rh", "Rh", "Rh", "Rh", "Rh", "Rh", "Rh", "Rh", "Rh", "Rh", "Rh", "Rh", "Rh", "Rh", "Rh", "Rh", "Rh", "Rh", "Rh", "Rh", "Rh", "Rh", "Rh", "Rh", "Rh", "Rh", "Rh", "Rh", "Rh", "Rh", "Rh", "Rh", "Rh", "Rh", "Rh", "Rh", "Rh", "Rh", "Rh", "Rh", "Rh", "Rh", "Rh", "Rh", "Rh", "Rh", "Rh", "Rh", "Rh", "Rh", "Rh", "Rh", "Rh", "Rh", "Rh", "Rh", "Rh", "Rh", "Rh", "Rh", "Rh", "Rh", "Rh", "Rh", "Rh", "Rh", "Rh", "Rh", "Rh", "Rh", "Rh", "Rh", "Rh", "Rh", "Rh", "Rh", "Rh", "Rh", "Rh", "Rh", "Rh", "Rh", "Rh", "Rh", "Rh", "Rh", "Rh", "Rh", "Rh", "Rh", "Rh", "Rh"], "cell": [[11.3991, 0.0, 0.0], [0.0, 11.3991, 0.0], [0.0, 0.0, 11.3991]], "positions": [[0.0, 0.0, 0.0], [0.0, 1.89985, 1.89985], [1.89985, 0.0, 1.89985], [1.89985, 1.89985, 0.0], [0.0, 0.0, 3.7997], [0.0, 1.89985, 5.69955], [1.89985, 0.0, 5.69955], [1.89985, 1.89985, 3.7997], [0.0, 0.0, 7.5994], [0.0, 1.89985, 9.49925], [1.89985, 0.0, 9.49925], [1.89985, 1.89985, 7.5994], [0.0, 3.7997, 0.0], [0.0, 5.69955, 1.89985], [1.89985, 3.7997, 1.89985], [1.89985, 5.69955, 0.0], [0.0, 3.7997, 3.7997], [0.0, 5.69955, 5.69955], [1.89985, 3.7997, 5.69955], [1.89985, 5.69955, 3.7997], [0.0, 3.7997, 7.5994], [0.0, 5.69955, 9.49925], [1.89985, 3.7997, 9.49925], [1.89985, 5.69955, 7.5994], [0.0, 7.5994, 0.0], [0.0, 9.49925, 1.89985], [1.89985, 7.5994, 1.89985], [1.89985, 9.49925, 0.0], [0.0, 7.5994, 3.7997], [0.0, 9.49925, 5.69955], [1.89985, 7.5994, 5.69955], [1.89985, 9.49925, 3.7997], [0.0, 7.5994, 7.5994], [0.0, 9.49925, 9.49925], [1.89985, 7.5994, 9.49925], [1.89985, 9.49925, 7.5994], [3.7997, 0.0, 0.0], [3.7997, 1.89985, 1.89985], [5.69955, 0.0, 1.89985], [5.69955, 1.89985, 0.0], [3.7997, 0.0, 3.7997], [3.7997, 1.89985, 5.69955], [5.69955, 0.0, 5.69955], [5.69955, 1.89985, 3.7997], [3.7997, 0.0, 7.5994], [3.7997, 1.89985, 9.49925], [5.69955, 0.0, 9.49925], [5.69955, 1.89985, 7.5994], [3.7997, 3.7997, 0.0], [3.7997, 5.69955, 1.89985], [5.69955, 3.7997, 1.89985], [5.69955, 5.69955, 0.0], [3.7997, 3.7997, 3.7997], [3.7997, 5.69955, 5.69955], [5.69955, 3.7997, 5.69955], [5.69955, 5.69955, 3.7997], [3.7997, 3.7997, 7.5994], [3.7997, 5.69955, 9.49925], [5.69955, 3.7997, 9.49925], [5.69955, 5.69955, 7.5994], [3.7997, 7.5994, 0.0], [3.7997, 9.49925, 1.89985], [5.69955, 7.5994, 1.89985], [5.69955, 9.49925, 0.0], [3.7997, 7.5994, 3.7997], [3.7997, 9.49925, 5.69955], [5.69955, 7.5994, 5.69955], [5.69955, 9.49925, 3.7997], [3.7997, 7.5994, 7.5994], [3.7997, 9.49925, 9.49925], [5.69955, 7.5994, 9.49925], [5.69955, 9.49925, 7.5994], [7.5994, 0.0, 0.0], [7.5994, 1.89985, 1.89985], [9.49925, 0.0, 1.89985], [9.49925, 1.89985, 0.0], [7.5994, 0.0, 3.7997], [7.5994, 1.89985, 5.69955], [9.49925, 0.0, 5.69955], [9.49925, 1.89985, 3.7997], [7.5994, 0.0, 7.5994], [7.5994, 1.89985, 9.49925], [9.49925, 0.0, 9.49925], [9.49925, 1.89985, 7.5994], [7.5994, 3.7997, 0.0], [7.5994, 5.69955, 1.89985], [9.49925, 3.7997, 1.89985], [9.49925, 5.69955, 0.0], [7.5994, 3.7997, 3.7997], [7.5994, 5.69955, 5.69955], [9.49925, 3.7997, 5.69955], [9.49925, 5.69955, 3.7997], [7.5994, 3.7997, 7.5994], [7.5994, 5.69955, 9.49925], [9.49925, 3.7997, 9.49925], [9.49925, 5.69955, 7.5994], [7.5994, 7.5994, 0.0], [7.5994, 9.49925, 1.89985], [9.49925, 7.5994, 1.89985], [9.49925, 9.49925, 0.0], [7.5994, 7.5994, 3.7997], [7.5994, 9.49925, 5.69955], [9.49925, 7.5994, 5.69955], [9.49925, 9.49925, 3.7997], [7.5994, 7.5994, 7.5994], [7.5994, 9.49925, 9.49925], [9.49925, 7.5994, 9.49925], [9.49925, 9.49925, 7.5994]]}, "relaxed_by_dft_angstrom": {"symbols": ["Rh", "Rh", "Rh", "Rh", "Rh", "Rh", "Rh", "Rh", "Rh", "Rh", "Rh", "Rh", "Rh", "Rh", "Rh", "Rh", "Rh", "Rh", "Rh", "Rh", "Rh", "Rh", "Rh", "Rh", "Rh", "Rh", "Rh", "Rh", "Rh", "Rh", "Rh", "Rh", "Rh", "Rh", "Rh", "Rh", "Rh", "Rh", "Rh", "Rh", "Rh", "Rh", "Rh", "Rh", "Rh", "Rh", "Rh", "Rh", "Rh", "Rh", "Rh", "Rh", "Rh", "Rh", "Rh", "Rh", "Rh", "Rh", "Rh", "Rh", "Rh", "Rh", "Rh", "Rh", "Rh", "Rh", "Rh", "Rh", "Rh", "Rh", "Rh", "Rh", "Rh", "Rh", "Rh", "Rh", "Rh", "Rh", "Rh", "Rh", "Rh", "Rh", "Rh", "Rh", "Rh", "Rh", "Rh", "Rh", "Rh", "Rh", "Rh", "Rh", "Rh", "Rh", "Rh", "Rh", "Rh", "Rh", "Rh", "Rh", "Rh", "Rh", "Rh", "Rh", "Rh", "Rh", "Rh", "Rh"], "cell": [[11.3991, 0.0, 0.0], [0.0, 11.3991, 0.0], [0.0, 0.0, 11.3991]], "positions": [[-0.0, -0.0, -0.0], [-0.0, 1.89985, 1.89985], [1.89985, -0.0, 1.89985], [1.89985, 1.89985, -0.0], [-0.0, -0.0, 3.7997], [-0.0, 1.89985, 5.69955], [1.89985, -0.0, 5.69955], [1.89985, 1.89985, 3.7997], [-0.0, -0.0, 7.5994], [-0.0, 1.89985, 9.49925], [1.89985, -0.0, 9.49925], [1.89985, 1.89985, 7.5994], [-0.0, 3.7997, -0.0], [-0.0, 5.69955, 1.89985], [1.89985, 3.7997, 1.89985], [1.89985, 5.69955, -0.0], [-0.0, 3.7997, 3.7997], [-0.0, 5.69955, 5.69955], [1.89985, 3.7997, 5.69955], [1.89985, 5.69955, 3.7997], [-0.0, 3.7997, 7.5994], [-0.0, 5.69955, 9.49925], [1.89985, 3.7997, 9.49925], [1.89985, 5.69955, 7.5994], [-0.0, 7.5994, -0.0], [-0.0, 9.49925, 1.89985], [1.89985, 7.5994, 1.89985], [1.89985, 9.49925, -0.0], [-0.0, 7.5994, 3.7997], [-0.0, 9.49925, 5.69955], [1.89985, 7.5994, 5.69955], [1.89985, 9.49925, 3.7997], [-0.0, 7.5994, 7.5994], [-0.0, 9.49925, 9.49925], [1.89985, 7.5994, 9.49925], [1.89985, 9.49925, 7.5994], [3.7997, -0.0, -0.0], [3.7997, 1.89985, 1.89985], [5.69955, -0.0, 1.89985], [5.69955, 1.89985, -0.0], [3.7997, -0.0, 3.7997], [3.7997, 1.89985, 5.69955], [5.69955, -0.0, 5.69955], [5.69955, 1.89985, 3.7997], [3.7997, -0.0, 7.5994], [3.7997, 1.89985, 9.49925], [5.69955, -0.0, 9.49925], [5.69955, 1.89985, 7.5994], [3.7997, 3.7997, -0.0], [3.7997, 5.69955, 1.89985], [5.69955, 3.7997, 1.89985], [5.69955, 5.69955, -0.0], [3.7997, 3.7997, 3.7997], [3.7997, 5.69955, 5.69955], [5.69955, 3.7997, 5.69955], [5.69955, 5.69955, 3.7997], [3.7997, 3.7997, 7.5994], [3.7997, 5.69955, 9.49925], [5.69955, 3.7997, 9.49925], [5.69955, 5.69955, 7.5994], [3.7997, 7.5994, -0.0], [3.7997, 9.49925, 1.89985], [5.69955, 7.5994, 1.89985], [5.69955, 9.49925, -0.0], [3.7997, 7.5994, 3.7997], [3.7997, 9.49925, 5.69955], [5.69955, 7.5994, 5.69955], [5.69955, 9.49925, 3.7997], [3.7997, 7.5994, 7.5994], [3.7997, 9.49925, 9.49925], [5.69955, 7.5994, 9.49925], [5.69955, 9.49925, 7.5994], [7.5994, -0.0, -0.0], [7.5994, 1.89985, 1.89985], [9.49925, -0.0, 1.89985], [9.49925, 1.89985, -0.0], [7.5994, -0.0, 3.7997], [7.5994, 1.89985, 5.69955], [9.49925, -0.0, 5.69955], [9.49925, 1.89985, 3.7997], [7.5994, -0.0, 7.5994], [7.5994, 1.89985, 9.49925], [9.49925, -0.0, 9.49925], [9.49925, 1.89985, 7.5994], [7.5994, 3.7997, -0.0], [7.5994, 5.69955, 1.89985], [9.49925, 3.7997, 1.89985], [9.49925, 5.69955, -0.0], [7.5994, 3.7997, 3.7997], [7.5994, 5.69955, 5.69955], [9.49925, 3.7997, 5.69955], [9.49925, 5.69955, 3.7997], [7.5994, 3.7997, 7.5994], [7.5994, 5.69955, 9.49925], [9.49925, 3.7997, 9.49925], [9.49925, 5.69955, 7.5994], [7.5994, 7.5994, -0.0], [7.5994, 9.49925, 1.89985], [9.49925, 7.5994, 1.89985], [9.49925, 9.49925, -0.0], [7.5994, 7.5994, 3.7997], [7.5994, 9.49925, 5.69955], [9.49925, 7.5994, 5.69955], [9.49925, 9.49925, 3.7997], [7.5994, 7.5994, 7.5994], [7.5994, 9.49925, 9.49925], [9.49925, 7.5994, 9.49925], [9.49925, 9.49925, 7.5994]]}}, {"cell": "grain with one Ta", "site": "in place of one Rh, 12 neighbours at 2.69 Å and the next at 3.80", "energy_from_the_grain_eV": 0.0, "k_mesh": [6, 6, 6], "energy_eV": -696380.6717764137, "stress_GPa": [[-0.8946, 0.0, 0.0], [0.0, -0.8946, -0.0], [0.0, -0.0, -0.8946]], "total_site_moment_bohr_magnetons": 0.0, "start_made_by": "relaxation in the learned potential PET-OMat", "start_angstrom": {"symbols": ["Ta", "Rh", "Rh", "Rh", "Rh", "Rh", "Rh", "Rh", "Rh", "Rh", "Rh", "Rh", "Rh", "Rh", "Rh", "Rh", "Rh", "Rh", "Rh", "Rh", "Rh", "Rh", "Rh", "Rh", "Rh", "Rh", "Rh", "Rh", "Rh", "Rh", "Rh", "Rh", "Rh", "Rh", "Rh", "Rh", "Rh", "Rh", "Rh", "Rh", "Rh", "Rh", "Rh", "Rh", "Rh", "Rh", "Rh", "Rh", "Rh", "Rh", "Rh", "Rh", "Rh", "Rh", "Rh", "Rh", "Rh", "Rh", "Rh", "Rh", "Rh", "Rh", "Rh", "Rh", "Rh", "Rh", "Rh", "Rh", "Rh", "Rh", "Rh", "Rh", "Rh", "Rh", "Rh", "Rh", "Rh", "Rh", "Rh", "Rh", "Rh", "Rh", "Rh", "Rh", "Rh", "Rh", "Rh", "Rh", "Rh", "Rh", "Rh", "Rh", "Rh", "Rh", "Rh", "Rh", "Rh", "Rh", "Rh", "Rh", "Rh", "Rh", "Rh", "Rh", "Rh", "Rh", "Rh", "Rh"], "cell": [[11.3991, 0.0, 0.0], [0.0, 11.3991, 0.0], [0.0, 0.0, 11.3991]], "positions": [[0.001142, 0.002503, 0.005775], [0.001142, 1.904924, 1.908196], [1.903562, 0.002503, 1.908196], [1.903562, 1.904924, 0.005775], [0.001142, 0.002503, 3.807839], [0.001142, 1.90347, 5.705325], [1.902108, 0.002503, 5.705325], [1.902462, 1.903824, 3.80631], [0.001142, 0.002503, 7.602811], [0.001142, 1.904924, 9.502454], [1.903562, 0.002503, 9.502454], [1.902462, 1.903824, 7.60434], [0.001142, 3.804567, 0.005775], [0.001142, 5.702053, 1.906742], [1.902462, 3.803038, 1.907096], [1.902108, 5.702053, 0.005775], [0.001142, 3.824652, 3.827923], [0.001142, 5.702053, 5.705325], [1.907096, 3.801422, 5.705325], [1.907096, 5.702053, 3.804694], [0.001142, 3.824652, 7.582727], [0.001142, 5.702053, 9.503909], [1.902462, 3.803038, 9.503554], [1.907096, 5.702053, 7.605956], [0.001142, 7.599539, 0.005775], [0.001142, 9.499182, 1.908196], [1.902462, 7.601068, 1.907096], [1.903562, 9.499182, 0.005775], [0.001142, 7.579455, 3.827923], [0.001142, 9.500637, 5.705325], [1.907096, 7.602684, 5.705325], [1.902462, 9.500282, 3.80631], [0.001142, 7.579455, 7.582727], [0.001142, 9.499182, 9.502454], [1.902462, 7.601068, 9.503554], [1.902462, 9.500282, 7.60434], [3.803206, 0.002503, 0.005775], [3.801677, 1.903824, 1.907096], [5.700692, 0.002503, 1.906742], [5.700692, 1.90347, 0.005775], [3.82329, 0.002503, 3.827923], [3.80006, 1.908457, 5.705325], [5.700692, 0.002503, 5.705325], [5.700692, 1.908457, 3.804694], [3.82329, 0.002503, 7.582727], [3.801677, 1.903824, 9.503554], [5.700692, 0.002503, 9.503909], [5.700692, 1.908457, 7.605956], [3.82329, 3.824652, 0.005775], [3.80006, 5.702053, 1.911729], [5.700692, 3.801422, 1.911729], [5.700692, 5.702053, 0.005775], [3.799722, 3.801084, 3.804356], [3.803348, 5.702053, 5.705325], [5.700692, 3.80471, 5.705325], [5.700692, 5.702053, 3.807982], [3.799722, 3.801084, 7.606294], [3.80006, 5.702053, 9.498921], [5.700692, 3.801422, 9.498921], [5.700692, 5.702053, 7.602668], [3.82329, 7.579455, 0.005775], [3.801677, 9.500282, 1.907096], [5.700692, 7.602684, 1.911729], [5.700692, 9.500637, 0.005775], [3.799722, 7.603022, 3.804356], [3.80006, 9.495649, 5.705325], [5.700692, 7.599396, 5.705325], [5.700692, 9.495649, 3.804694], [3.799722, 7.603022, 7.606294], [3.801677, 9.500282, 9.503554], [5.700692, 7.602684, 9.498921], [5.700692, 9.495649, 7.605956], [7.598178, 0.002503, 0.005775], [7.599707, 1.903824, 1.907096], [9.497821, 0.002503, 1.908196], [9.497821, 1.904924, 0.005775], [7.578093, 0.002503, 3.827923], [7.601323, 1.908457, 5.705325], [9.499275, 0.002503, 5.705325], [9.498921, 1.903824, 3.80631], [7.578093, 0.002503, 7.582727], [7.599707, 1.903824, 9.503554], [9.497821, 0.002503, 9.502454], [9.498921, 1.903824, 7.60434], [7.578093, 3.824652, 0.005775], [7.601323, 5.702053, 1.911729], [9.498921, 3.803038, 1.907096], [9.499275, 5.702053, 0.005775], [7.601661, 3.801084, 3.804356], [7.598035, 5.702053, 5.705325], [9.494288, 3.801422, 5.705325], [9.494288, 5.702053, 3.804694], [7.601661, 3.801084, 7.606294], [7.601323, 5.702053, 9.498921], [9.498921, 3.803038, 9.503554], [9.494288, 5.702053, 7.605956], [7.578093, 7.579455, 0.005775], [7.599707, 9.500282, 1.907096], [9.498921, 7.601068, 1.907096], [9.497821, 9.499182, 0.005775], [7.601661, 7.603022, 3.804356], [7.601323, 9.495649, 5.705325], [9.494288, 7.602684, 5.705325], [9.498921, 9.500282, 3.80631], [7.601661, 7.603022, 7.606294], [7.599707, 9.500282, 9.503554], [9.498921, 7.601068, 9.503554], [9.498921, 9.500282, 7.60434]]}, "relaxed_by_dft_angstrom": {"symbols": ["Ta", "Rh", "Rh", "Rh", "Rh", "Rh", "Rh", "Rh", "Rh", "Rh", "Rh", "Rh", "Rh", "Rh", "Rh", "Rh", "Rh", "Rh", "Rh", "Rh", "Rh", "Rh", "Rh", "Rh", "Rh", "Rh", "Rh", "Rh", "Rh", "Rh", "Rh", "Rh", "Rh", "Rh", "Rh", "Rh", "Rh", "Rh", "Rh", "Rh", "Rh", "Rh", "Rh", "Rh", "Rh", "Rh", "Rh", "Rh", "Rh", "Rh", "Rh", "Rh", "Rh", "Rh", "Rh", "Rh", "Rh", "Rh", "Rh", "Rh", "Rh", "Rh", "Rh", "Rh", "Rh", "Rh", "Rh", "Rh", "Rh", "Rh", "Rh", "Rh", "Rh", "Rh", "Rh", "Rh", "Rh", "Rh", "Rh", "Rh", "Rh", "Rh", "Rh", "Rh", "Rh", "Rh", "Rh", "Rh", "Rh", "Rh", "Rh", "Rh", "Rh", "Rh", "Rh", "Rh", "Rh", "Rh", "Rh", "Rh", "Rh", "Rh", "Rh", "Rh", "Rh", "Rh", "Rh", "Rh"], "cell": [[11.3991, 0.0, 0.0], [0.0, 11.3991, 0.0], [0.0, 0.0, 11.3991]], "positions": [[0.001142, 0.002503, 0.005775], [0.001142, 1.902799, 1.906071], [1.901437, 0.002503, 1.906071], [1.901437, 1.902799, 0.005775], [0.001142, 0.002503, 3.80182], [0.001142, 1.901163, 5.705325], [1.899801, 0.002503, 5.705325], [1.902157, 1.903518, 3.804672], [0.001142, 0.002503, 7.60883], [0.001142, 1.902799, 9.50458], [1.901437, 0.002503, 9.50458], [1.902157, 1.903518, 7.605978], [0.001142, 3.798548, 0.005775], [0.001142, 5.702053, 1.904434], [1.902157, 3.8014, 1.90679], [1.899801, 5.702053, 0.005775], [0.001142, 3.825659, 3.828931], [0.001142, 5.702053, 5.705325], [1.906256, 3.801027, 5.705325], [1.906256, 5.702053, 3.804299], [0.001142, 3.825659, 7.581719], [0.001142, 5.702053, 9.506216], [1.902157, 3.8014, 9.50386], [1.906256, 5.702053, 7.606351], [0.001142, 7.605559, 0.005775], [0.001142, 9.501308, 1.906071], [1.902157, 7.602706, 1.90679], [1.901437, 9.501308, 0.005775], [0.001142, 7.578447, 3.828931], [0.001142, 9.502944, 5.705325], [1.906256, 7.603079, 5.705325], [1.902157, 9.500588, 3.804672], [0.001142, 7.578447, 7.581719], [0.001142, 9.501308, 9.50458], [1.902157, 7.602706, 9.50386], [1.902157, 9.500588, 7.605978], [3.797186, 0.002503, 0.005775], [3.800039, 1.903518, 1.90679], [5.700692, 0.002503, 1.904434], [5.700692, 1.901163, 0.005775], [3.824298, 0.002503, 3.828931], [3.799665, 1.907617, 5.705325], [5.700692, 0.002503, 5.705325], [5.700692, 1.907617, 3.804299], [3.824298, 0.002503, 7.581719], [3.800039, 1.903518, 9.50386], [5.700692, 0.002503, 9.506216], [5.700692, 1.907617, 7.606351], [3.824298, 3.825659, 0.005775], [3.799665, 5.702053, 1.910889], [5.700692, 3.801027, 1.910889], [5.700692, 5.702053, 0.005775], [3.799228, 3.800589, 3.803861], [3.803519, 5.702053, 5.705325], [5.700692, 3.804881, 5.705325], [5.700692, 5.702053, 3.808153], [3.799228, 3.800589, 7.606789], [3.799665, 5.702053, 9.499761], [5.700692, 3.801027, 9.499761], [5.700692, 5.702053, 7.602498], [3.824298, 7.578447, 0.005775], [3.800039, 9.500588, 1.90679], [5.700692, 7.603079, 1.910889], [5.700692, 9.502944, 0.005775], [3.799228, 7.603517, 3.803861], [3.799665, 9.496489, 5.705325], [5.700692, 7.599226, 5.705325], [5.700692, 9.496489, 3.804299], [3.799228, 7.603517, 7.606789], [3.800039, 9.500588, 9.50386], [5.700692, 7.603079, 9.499761], [5.700692, 9.496489, 7.606351], [7.604197, 0.002503, 0.005775], [7.601345, 1.903518, 1.90679], [9.499946, 0.002503, 1.906071], [9.499946, 1.902799, 0.005775], [7.577085, 0.002503, 3.828931], [7.601718, 1.907617, 5.705325], [9.501582, 0.002503, 5.705325], [9.499227, 1.903518, 3.804672], [7.577085, 0.002503, 7.581719], [7.601345, 1.903518, 9.50386], [9.499946, 0.002503, 9.50458], [9.499227, 1.903518, 7.605978], [7.577085, 3.825659, 0.005775], [7.601718, 5.702053, 1.910889], [9.499227, 3.8014, 1.90679], [9.501582, 5.702053, 0.005775], [7.602156, 3.800589, 3.803861], [7.597864, 5.702053, 5.705325], [9.495127, 3.801027, 5.705325], [9.495127, 5.702053, 3.804299], [7.602156, 3.800589, 7.606789], [7.601718, 5.702053, 9.499761], [9.499227, 3.8014, 9.50386], [9.495127, 5.702053, 7.606351], [7.577085, 7.578447, 0.005775], [7.601345, 9.500588, 1.90679], [9.499227, 7.602706, 1.90679], [9.499946, 9.501308, 0.005775], [7.602156, 7.603517, 3.803861], [7.601718, 9.496489, 5.705325], [9.495127, 7.603079, 5.705325], [9.499227, 9.500588, 3.804672], [7.602156, 7.603517, 7.606789], [7.601345, 9.500588, 9.50386], [9.499227, 7.602706, 9.50386], [9.499227, 9.500588, 7.605978]]}}, {"cell": "clean Σ5(210) tilt boundary", "k_mesh": [4, 4, 2], "energy_eV": -564531.9694971903, "stress_GPa": [[2.7026, -0.0021, 0.0071], [-0.0021, 3.1722, 0.1587], [0.0071, 0.1587, -0.5658]], "total_site_moment_bohr_magnetons": 0.0, "start_made_by": "relaxation in the learned potential PET-OMat", "start_angstrom": {"symbols": ["Rh", "Rh", "Rh", "Rh", "Rh", "Rh", "Rh", "Rh", "Rh", "Rh", "Rh", "Rh", "Rh", "Rh", "Rh", "Rh", "Rh", "Rh", "Rh", "Rh", "Rh", "Rh", "Rh", "Rh", "Rh", "Rh", "Rh", "Rh", "Rh", "Rh", "Rh", "Rh", "Rh", "Rh", "Rh", "Rh", "Rh", "Rh", "Rh", "Rh", "Rh", "Rh", "Rh", "Rh", "Rh", "Rh", "Rh", "Rh", "Rh", "Rh", "Rh", "Rh", "Rh", "Rh", "Rh", "Rh", "Rh", "Rh", "Rh", "Rh", "Rh", "Rh", "Rh", "Rh", "Rh", "Rh", "Rh", "Rh", "Rh", "Rh", "Rh", "Rh", "Rh", "Rh", "Rh", "Rh", "Rh", "Rh", "Rh", "Rh", "Rh", "Rh", "Rh", "Rh", "Rh", "Rh", "Rh", "Rh"], "cell": [[7.5994, 0.0, 0.0], [0.0, 8.496387, -0.0], [1.89985, 0.849639, 19.427952]], "positions": [[7.596911, 0.836506, 15.005157], [1.896369, 2.531126, 16.192965], [7.596736, 4.255372, 16.850908], [7.596202, 1.684321, 17.705224], [1.896916, 3.423591, 18.623136], [9.496201, 0.852896, 19.439225], [1.896686, 1.680757, 0.827361], [3.796801, 3.420027, 1.745274], [3.796267, 0.848975, 2.59959], [1.897233, 2.573221, 3.257532], [1.896242, 8.516035, 4.44534], [1.897138, 2.530826, 13.818688], [3.796963, 4.25387, 13.189652], [7.596602, 1.695828, 12.287103], [1.897002, 3.428411, 11.379844], [1.896753, 0.853775, 10.612865], [7.596351, 2.552174, 9.725249], [1.896849, 4.250572, 8.837632], [1.896601, 1.675936, 8.070653], [3.7964, 3.408519, 7.163394], [7.59604, 0.850477, 6.260846], [1.896464, 2.573521, 5.631809], [1.897361, 5.0847, 15.005157], [3.796219, 6.77932, 16.192965], [1.897186, 8.503566, 16.850908], [1.896652, 5.932514, 17.705224], [3.796766, 7.671784, 18.623136], [3.796651, 5.10109, 19.439225], [3.796536, 5.928951, 0.827361], [5.696651, 7.668221, 1.745274], [5.696117, 5.097169, 2.59959], [3.797083, 6.821415, 3.257532], [3.796092, 4.267841, 4.44534], [3.796988, 6.77902, 13.818688], [5.696813, 8.502064, 13.189652], [1.897052, 5.944022, 12.287103], [3.796852, 7.676605, 11.379844], [3.796603, 5.101969, 10.612865], [1.896801, 6.800368, 9.725249], [3.796699, 8.498766, 8.837632], [3.796451, 5.92413, 8.070653], [5.69625, 7.656713, 7.163394], [1.89649, 5.098671, 6.260846], [3.796314, 6.821715, 5.631809], [3.797211, 0.836506, 15.005157], [5.696069, 2.531126, 16.192965], [3.797036, 4.255372, 16.850908], [3.796502, 1.684321, 17.705224], [5.696616, 3.423591, 18.623136], [5.696501, 0.852896, 19.439225], [5.696386, 1.680757, 0.827361], [7.596501, 3.420027, 1.745274], [7.595967, 0.848975, 2.59959], [5.696933, 2.573221, 3.257532], [5.695942, 8.516035, 4.44534], [5.696838, 2.530826, 13.818688], [7.596663, 4.25387, 13.189652], [3.796902, 1.695828, 12.287103], [5.696702, 3.428411, 11.379844], [5.696453, 0.853775, 10.612865], [3.796651, 2.552174, 9.725249], [5.696549, 4.250572, 8.837632], [5.696301, 1.675936, 8.070653], [7.5961, 3.408519, 7.163394], [3.79634, 0.850477, 6.260846], [5.696164, 2.573521, 5.631809], [5.697061, 5.0847, 15.005157], [7.595919, 6.77932, 16.192965], [5.696886, 8.503566, 16.850908], [5.696352, 5.932514, 17.705224], [7.596466, 7.671784, 18.623136], [7.596351, 5.10109, 19.439225], [7.596236, 5.928951, 0.827361], [1.896951, 7.668221, 1.745274], [1.896417, 5.097169, 2.59959], [7.596783, 6.821415, 3.257532], [7.595792, 4.267841, 4.44534], [7.596688, 6.77902, 13.818688], [1.897113, 8.502064, 13.189652], [5.696752, 5.944022, 12.287103], [7.596552, 7.676605, 11.379844], [7.596303, 5.101969, 10.612865], [5.696501, 6.800368, 9.725249], [7.596399, 8.498766, 8.837632], [7.596151, 5.92413, 8.070653], [1.89655, 7.656713, 7.163394], [5.69619, 5.098671, 6.260846], [7.596014, 6.821715, 5.631809]]}, "relaxed_by_dft_angstrom": {"symbols": ["Rh", "Rh", "Rh", "Rh", "Rh", "Rh", "Rh", "Rh", "Rh", "Rh", "Rh", "Rh", "Rh", "Rh", "Rh", "Rh", "Rh", "Rh", "Rh", "Rh", "Rh", "Rh", "Rh", "Rh", "Rh", "Rh", "Rh", "Rh", "Rh", "Rh", "Rh", "Rh", "Rh", "Rh", "Rh", "Rh", "Rh", "Rh", "Rh", "Rh", "Rh", "Rh", "Rh", "Rh", "Rh", "Rh", "Rh", "Rh", "Rh", "Rh", "Rh", "Rh", "Rh", "Rh", "Rh", "Rh", "Rh", "Rh", "Rh", "Rh", "Rh", "Rh", "Rh", "Rh", "Rh", "Rh", "Rh", "Rh", "Rh", "Rh", "Rh", "Rh", "Rh", "Rh", "Rh", "Rh", "Rh", "Rh", "Rh", "Rh", "Rh", "Rh", "Rh", "Rh", "Rh", "Rh", "Rh", "Rh"], "cell": [[7.5994, 0.0, 0.0], [0.0, 8.496387, 0.0], [1.89985, 0.849639, 19.427952]], "positions": [[7.595962, 0.841296, 15.005958], [1.896758, 2.525566, 16.189626], [7.596158, 4.248913, 16.848943], [7.596286, 1.689015, 17.716174], [1.896842, 3.413995, 18.619415], [9.496201, 0.852897, 19.439225], [1.896761, 1.690352, 0.831082], [3.796716, 3.415333, 1.734323], [3.796845, 0.855435, 2.601555], [1.896845, 2.578782, 3.260871], [1.89719, 8.511245, 4.444539], [1.896626, 2.529513, 13.820144], [3.796508, 4.249525, 13.188499], [7.596105, 1.703137, 12.272318], [1.896562, 3.425291, 11.381947], [1.896592, 0.853884, 10.609467], [7.596351, 2.552174, 9.725249], [1.89701, 4.250464, 8.84103], [1.89704, 1.679057, 8.068551], [3.796898, 3.40121, 7.178179], [7.596494, 0.854823, 6.261998], [1.896976, 2.574835, 5.630353], [1.896412, 5.08949, 15.005958], [3.796608, 6.773759, 16.189626], [1.896608, 8.497106, 16.848943], [1.896736, 5.937208, 17.716174], [3.796692, 7.662189, 18.619415], [3.796651, 5.10109, 19.439225], [3.796611, 5.938546, 0.831082], [5.696566, 7.663527, 1.734323], [5.696695, 5.103628, 2.601555], [3.796695, 6.826975, 3.260871], [3.79704, 4.263051, 4.444539], [3.796476, 6.777706, 13.820144], [5.696358, 8.497718, 13.188499], [1.896555, 5.951331, 12.272318], [3.796412, 7.673484, 11.381947], [3.796442, 5.102077, 10.609467], [1.896801, 6.800367, 9.725249], [3.79686, 8.498657, 8.84103], [3.79689, 5.92725, 8.068551], [5.696748, 7.649404, 7.178179], [1.896944, 5.103017, 6.261998], [3.796826, 6.823028, 5.630353], [3.796262, 0.841296, 15.005958], [5.696458, 2.525566, 16.189626], [3.796458, 4.248913, 16.848943], [3.796586, 1.689015, 17.716174], [5.696542, 3.413995, 18.619415], [5.696501, 0.852897, 19.439225], [5.696461, 1.690352, 0.831082], [7.596416, 3.415333, 1.734323], [7.596545, 0.855435, 2.601555], [5.696545, 2.578782, 3.260871], [5.69689, 8.511245, 4.444539], [5.696326, 2.529513, 13.820144], [7.596208, 4.249525, 13.188499], [3.796405, 1.703137, 12.272318], [5.696262, 3.425291, 11.381947], [5.696292, 0.853884, 10.609467], [3.796651, 2.552174, 9.725249], [5.69671, 4.250464, 8.84103], [5.69674, 1.679057, 8.068551], [7.596598, 3.40121, 7.178179], [3.796794, 0.854823, 6.261998], [5.696676, 2.574835, 5.630353], [5.696112, 5.08949, 15.005958], [7.596308, 6.773759, 16.189626], [5.696308, 8.497106, 16.848943], [5.696436, 5.937208, 17.716174], [7.596392, 7.662189, 18.619415], [7.596351, 5.10109, 19.439225], [7.596311, 5.938546, 0.831082], [1.896866, 7.663527, 1.734323], [1.896995, 5.103628, 2.601555], [7.596395, 6.826975, 3.260871], [7.59674, 4.263051, 4.444539], [7.596176, 6.777706, 13.820144], [1.896658, 8.497718, 13.188499], [5.696255, 5.951331, 12.272318], [7.596112, 7.673484, 11.381947], [7.596142, 5.102077, 10.609467], [5.696501, 6.800367, 9.725249], [7.59656, 8.498657, 8.84103], [7.59659, 5.92725, 8.068551], [1.897048, 7.649404, 7.178179], [5.696644, 5.103017, 6.261998], [7.596526, 6.823028, 5.630353]]}}, {"cell": "Σ5(210) tilt boundary with one Ta", "site": "in place of one Rh, 0.1 Å from site 4, 12 neighbours at 2.59–2.80 Å and the next at 3.64", "energy_from_the_grain_eV": -0.149, "k_mesh": [4, 4, 2], "energy_eV": -568063.4662388792, "stress_GPa": [[1.948, -0.0004, 0.0013], [-0.0004, 2.2719, -0.0055], [0.0013, -0.0055, -1.1217]], "total_site_moment_bohr_magnetons": 0.0, "start_made_by": "relaxation in the learned potential PET-OMat", "start_angstrom": {"symbols": ["Rh", "Rh", "Rh", "Rh", "Rh", "Rh", "Rh", "Rh", "Rh", "Rh", "Rh", "Rh", "Rh", "Rh", "Rh", "Rh", "Rh", "Rh", "Rh", "Rh", "Rh", "Rh", "Rh", "Rh", "Rh", "Rh", "Rh", "Rh", "Rh", "Rh", "Rh", "Rh", "Rh", "Rh", "Rh", "Rh", "Rh", "Rh", "Rh", "Rh", "Rh", "Rh", "Rh", "Rh", "Rh", "Rh", "Rh", "Rh", "Rh", "Rh", "Rh", "Rh", "Rh", "Rh", "Rh", "Rh", "Rh", "Rh", "Rh", "Rh", "Rh", "Rh", "Rh", "Rh", "Rh", "Rh", "Rh", "Rh", "Rh", "Rh", "Rh", "Rh", "Rh", "Ta", "Rh", "Rh", "Rh", "Rh", "Rh", "Rh", "Rh", "Rh", "Rh", "Rh", "Rh", "Rh", "Rh", "Rh"], "cell": [[7.5994, 0.0, 0.0], [0.0, 8.496387, 0.0], [1.89985, 0.849639, 19.427952]], "positions": [[7.595234, 0.847185, 15.003328], [1.898989, 2.524092, 16.192477], [7.597407, 4.249948, 16.832732], [7.597657, 1.701699, 17.701041], [1.903196, 3.417095, 18.621084], [9.493494, 0.85187, 19.431933], [1.897591, 1.669802, 0.836069], [3.780541, 3.404798, 1.735653], [3.817904, 0.840826, 2.607728], [1.897791, 2.510474, 3.28035], [1.897234, 8.526392, 4.474218], [1.895456, 2.534779, 13.823507], [3.79566, 4.250757, 13.191193], [7.595851, 1.70713, 12.278268], [1.894782, 3.4303, 11.387252], [1.896358, 0.860545, 10.615264], [7.595184, 2.559101, 9.733712], [1.895922, 4.258661, 8.84845], [1.895887, 1.689155, 8.074515], [3.800552, 3.411701, 7.188677], [7.596001, 0.867771, 6.276905], [1.895869, 2.606231, 5.645258], [1.893582, 5.089682, 15.00441], [3.798021, 6.788057, 16.173628], [1.896319, 8.495827, 16.841285], [1.897362, 5.941669, 17.710775], [3.797741, 7.663545, 18.631964], [3.798208, 5.126256, 19.428258], [3.789043, 5.940654, 0.834332], [5.697149, 7.661703, 1.730464], [5.698148, 5.09219, 2.545018], [3.846456, 6.800497, 3.284425], [3.801096, 4.256513, 4.451023], [3.795204, 6.771591, 13.817514], [5.694673, 8.501373, 13.196024], [1.893723, 5.954736, 12.275654], [3.79479, 7.678646, 11.39373], [3.79489, 5.107929, 10.615964], [1.895986, 6.806672, 9.736391], [3.796615, 8.508575, 8.851875], [3.797566, 5.935043, 8.080889], [5.696004, 7.661208, 7.188948], [1.895922, 5.115598, 6.268922], [3.787988, 6.841231, 5.655608], [3.795767, 0.84814, 15.013762], [5.696898, 2.523529, 16.192784], [3.798141, 4.257464, 16.847253], [3.797717, 1.686015, 17.720269], [5.693012, 3.417384, 18.621016], [5.702069, 0.851802, 19.431827], [5.697597, 1.693462, 0.845807], [7.615257, 3.404853, 1.735164], [7.577964, 0.840852, 2.608417], [5.697834, 2.640724, 3.271371], [5.696855, 8.527122, 4.46521], [5.69526, 2.534623, 13.823516], [7.595241, 4.25353, 13.193748], [3.79513, 1.707652, 12.278797], [5.695507, 3.430969, 11.38757], [5.694283, 0.859441, 10.621818], [3.795109, 2.559101, 9.733778], [5.695482, 4.259728, 8.849612], [5.695431, 1.690689, 8.085173], [7.591496, 3.411585, 7.188463], [3.795578, 0.867803, 6.275845], [5.695426, 2.567831, 5.639693], [5.698033, 5.089686, 15.003113], [7.597695, 6.774543, 16.188761], [5.699332, 8.495595, 16.841739], [5.698773, 5.941849, 17.710668], [7.597833, 7.657388, 18.617007], [7.597545, 5.066901, 19.413195], [7.606374, 5.940518, 0.834609], [1.89785, 7.659046, 1.811902], [1.897636, 5.082639, 2.61773], [7.547932, 6.800643, 3.284235], [7.592057, 4.256724, 4.450328], [7.595112, 6.78236, 13.821676], [1.896512, 8.501662, 13.195559], [5.697527, 5.954572, 12.275692], [7.59519, 7.680126, 11.387723], [7.595318, 5.107827, 10.615468], [5.694743, 6.80841, 9.734713], [7.59455, 8.508404, 8.852645], [7.593384, 5.934849, 8.080551], [1.896441, 7.655412, 7.199846], [5.69614, 5.112905, 6.266786], [7.603324, 6.841572, 5.655459]]}, "relaxed_by_dft_angstrom": {"symbols": ["Rh", "Rh", "Rh", "Rh", "Rh", "Rh", "Rh", "Rh", "Rh", "Rh", "Rh", "Rh", "Rh", "Rh", "Rh", "Rh", "Rh", "Rh", "Rh", "Rh", "Rh", "Rh", "Rh", "Rh", "Rh", "Rh", "Rh", "Rh", "Rh", "Rh", "Rh", "Rh", "Rh", "Rh", "Rh", "Rh", "Rh", "Rh", "Rh", "Rh", "Rh", "Rh", "Rh", "Rh", "Rh", "Rh", "Rh", "Rh", "Rh", "Rh", "Rh", "Rh", "Rh", "Rh", "Rh", "Rh", "Rh", "Rh", "Rh", "Rh", "Rh", "Rh", "Rh", "Rh", "Rh", "Rh", "Rh", "Rh", "Rh", "Rh", "Rh", "Rh", "Rh", "Ta", "Rh", "Rh", "Rh", "Rh", "Rh", "Rh", "Rh", "Rh", "Rh", "Rh", "Rh", "Rh", "Rh", "Rh"], "cell": [[7.5994, 0.0, 0.0], [0.0, 8.496387, 0.0], [1.89985, 0.849639, 19.427952]], "positions": [[7.596285, 0.847315, 14.997948], [1.900953, 2.525289, 16.195829], [7.596601, 4.249715, 16.827756], [7.59676, 1.702056, 17.694989], [1.907806, 3.420693, 18.622881], [9.491234, 0.853319, 19.436355], [1.897368, 1.667706, 0.837299], [3.777852, 3.410058, 1.739155], [3.819883, 0.836051, 2.605528], [1.897257, 2.5082, 3.279732], [1.897021, 8.519614, 4.486525], [1.895578, 2.532721, 13.824718], [3.795556, 4.248213, 13.192949], [7.596348, 1.705669, 12.278934], [1.896004, 3.428803, 11.387137], [1.8966, 0.858667, 10.615852], [7.596309, 2.558627, 9.732296], [1.896394, 4.257195, 8.848083], [1.896644, 1.686823, 8.075816], [3.798384, 3.413093, 7.182279], [7.595064, 0.866996, 6.27561], [1.896438, 2.601111, 5.643365], [1.891727, 5.086131, 15.00461], [3.796861, 6.792733, 16.171355], [1.895323, 8.495821, 16.846374], [1.89699, 5.943954, 17.708787], [3.797378, 7.670235, 18.640302], [3.797198, 5.130287, 19.432477], [3.787647, 5.941615, 0.831327], [5.697191, 7.666106, 1.72468], [5.697013, 5.094959, 2.547153], [3.848329, 6.801643, 3.283623], [3.802465, 4.256137, 4.449457], [3.795241, 6.768033, 13.817145], [5.693169, 8.499991, 13.195134], [1.893608, 5.952134, 12.277748], [3.796492, 7.67776, 11.393374], [3.796034, 5.106666, 10.618188], [1.896855, 6.807243, 9.734641], [3.797106, 8.506753, 8.849885], [3.799237, 5.932052, 8.082795], [5.696163, 7.661934, 7.181754], [1.896475, 5.116123, 6.268978], [3.784354, 6.837804, 5.657444], [3.795947, 0.852323, 15.017108], [5.693844, 2.525521, 16.195537], [3.797161, 4.259139, 16.850292], [3.797347, 1.68331, 17.725636], [5.686583, 3.420912, 18.622904], [5.702502, 0.85321, 19.43655], [5.696907, 1.699205, 0.840758], [7.616195, 3.409839, 1.738956], [7.574138, 0.835529, 2.604784], [5.697149, 2.641654, 3.270059], [5.697127, 8.527346, 4.451632], [5.695497, 2.532196, 13.825082], [7.595964, 4.252937, 13.19295], [3.794955, 1.706189, 12.280287], [5.695833, 3.42848, 11.388113], [5.695143, 0.858951, 10.621195], [3.795648, 2.559234, 9.732244], [5.696038, 4.257722, 8.847808], [5.695968, 1.68813, 8.082313], [7.59398, 3.413353, 7.181765], [3.797728, 0.866568, 6.275091], [5.696261, 2.572189, 5.640415], [5.700916, 5.086843, 15.003693], [7.597396, 6.778675, 16.190715], [5.698792, 8.495728, 16.84627], [5.697119, 5.944256, 17.708502], [7.596801, 7.655693, 18.618963], [7.596757, 5.063853, 19.41311], [7.606347, 5.941897, 0.831375], [1.897436, 7.667036, 1.821079], [1.897183, 5.087702, 2.614842], [7.545987, 6.800751, 3.283682], [7.591043, 4.255875, 4.449742], [7.595865, 6.781638, 13.822627], [1.898858, 8.499464, 13.195972], [5.69819, 5.951795, 12.279237], [7.595287, 7.679496, 11.387922], [7.59549, 5.106677, 10.615372], [5.69536, 6.809182, 9.734136], [7.595078, 8.506737, 8.851056], [7.593126, 5.931311, 8.082243], [1.89669, 7.66192, 7.189907], [5.696448, 5.11367, 6.269397], [7.608121, 6.839254, 5.657424]]}}, {"cell": "Σ5(210) tilt boundary with one Ta", "site": "in place of one Rh, 0.1 Å from site 4, 12 neighbours at 2.60–2.83 Å and the next at 3.66", "energy_from_the_grain_eV": -0.121, "k_mesh": [4, 4, 2], "energy_eV": -568063.4384996508, "stress_GPa": [[1.9977, -0.0018, 0.0019], [-0.0018, 2.2259, 0.1902], [0.0019, 0.1902, -1.1187]], "total_site_moment_bohr_magnetons": 0.0, "start_made_by": "relaxation in the learned potential PET-OMat", "start_angstrom": {"symbols": ["Rh", "Rh", "Rh", "Rh", "Rh", "Rh", "Rh", "Rh", "Rh", "Rh", "Rh", "Rh", "Rh", "Rh", "Rh", "Rh", "Rh", "Rh", "Rh", "Rh", "Rh", "Rh", "Rh", "Rh", "Rh", "Rh", "Rh", "Rh", "Rh", "Rh", "Rh", "Rh", "Rh", "Rh", "Rh", "Ta", "Rh", "Rh", "Rh", "Rh", "Rh", "Rh", "Rh", "Rh", "Rh", "Rh", "Rh", "Rh", "Rh", "Rh", "Rh", "Rh", "Rh", "Rh", "Rh", "Rh", "Rh", "Rh", "Rh", "Rh", "Rh", "Rh", "Rh", "Rh", "Rh", "Rh", "Rh", "Rh", "Rh", "Rh", "Rh", "Rh", "Rh", "Rh", "Rh", "Rh", "Rh", "Rh", "Rh", "Rh", "Rh", "Rh", "Rh", "Rh", "Rh", "Rh", "Rh", "Rh"], "cell": [[7.5994, 0.0, 0.0], [0.0, 8.496387, 0.0], [1.89985, 0.849639, 19.427952]], "positions": [[7.590022, 0.852028, 15.012772], [1.899061, 2.484681, 16.20439], [7.599237, 4.230015, 16.86105], [7.593672, 1.669958, 17.725379], [1.898632, 3.394452, 18.624953], [9.498516, 0.835986, 19.446198], [1.898467, 1.673074, 0.838436], [3.798319, 3.401399, 1.746698], [3.797801, 0.842068, 2.608319], [1.897451, 2.560522, 3.267568], [1.896608, 8.514062, 4.460784], [1.895205, 2.609432, 13.840051], [3.813439, 4.278435, 13.196941], [7.61147, 1.724163, 12.273873], [1.894778, 3.454095, 11.384993], [1.894608, 0.844889, 10.600207], [7.595852, 2.564394, 9.729334], [1.895277, 4.269046, 8.843962], [1.895442, 1.693956, 8.069743], [3.797796, 3.419854, 7.183472], [7.590479, 0.871618, 6.259714], [1.895134, 2.598697, 5.637746], [1.896483, 5.075923, 15.035728], [3.791369, 6.745748, 16.214676], [1.898669, 8.47835, 16.854786], [1.898711, 5.921344, 17.736182], [3.800512, 7.646485, 18.630709], [3.799627, 5.082984, 19.449855], [3.798432, 5.920571, 0.837947], [5.698884, 7.648675, 1.739457], [5.699319, 5.089915, 2.608176], [3.799672, 6.809, 3.263131], [3.792993, 4.263652, 4.451717], [3.84119, 6.819274, 13.843789], [5.69491, 8.522801, 13.140463], [1.894653, 5.964023, 12.34429], [3.788169, 7.687864, 11.384862], [3.797281, 5.121151, 10.606712], [1.894898, 6.815516, 9.733702], [3.794047, 8.51327, 8.836375], [3.794935, 5.947858, 8.064533], [5.695531, 7.660077, 7.183803], [1.895659, 5.121656, 6.269634], [3.800987, 6.840732, 5.628389], [3.801414, 0.851893, 15.012913], [5.698451, 2.523401, 16.198399], [3.797367, 4.229868, 16.860955], [3.803397, 1.670161, 17.725918], [5.69853, 3.394097, 18.635032], [5.698333, 0.83551, 19.447467], [5.698508, 1.672563, 0.837766], [7.59883, 3.398782, 1.738619], [7.599337, 0.842244, 2.607958], [5.699944, 2.559984, 3.264437], [5.696078, 8.51267, 4.448369], [5.694756, 2.488483, 13.828599], [7.576064, 4.278355, 13.196507], [3.77871, 1.724421, 12.273756], [5.694407, 3.443567, 11.395602], [5.694426, 0.90849, 10.590746], [3.793344, 2.564448, 9.729505], [5.694917, 4.254647, 8.819663], [5.695088, 1.691546, 8.057473], [7.593311, 3.420017, 7.183519], [3.800203, 0.871834, 6.259665], [5.695157, 2.597443, 5.629513], [5.695614, 5.078031, 15.030717], [7.606091, 6.746059, 16.213909], [5.698171, 8.481422, 16.851952], [5.698822, 5.916765, 17.726251], [7.596167, 7.646568, 18.630095], [7.597633, 5.082796, 19.45014], [7.598183, 5.921727, 0.839834], [1.89851, 7.648925, 1.741776], [1.898127, 5.090307, 2.608092], [7.597373, 6.810037, 3.26348], [7.599612, 4.263249, 4.452387], [7.546974, 6.818759, 13.843446], [1.894724, 8.52962, 13.205063], [5.694174, 5.967039, 12.268432], [7.600631, 7.687847, 11.384829], [7.591842, 5.121097, 10.606833], [5.694717, 6.819744, 9.725538], [7.596111, 8.513167, 8.836346], [7.595043, 5.947874, 8.064616], [1.895866, 7.679264, 7.143325], [5.695184, 5.118619, 6.253401], [7.589079, 6.840408, 5.628697]]}, "relaxed_by_dft_angstrom": {"symbols": ["Rh", "Rh", "Rh", "Rh", "Rh", "Rh", "Rh", "Rh", "Rh", "Rh", "Rh", "Rh", "Rh", "Rh", "Rh", "Rh", "Rh", "Rh", "Rh", "Rh", "Rh", "Rh", "Rh", "Rh", "Rh", "Rh", "Rh", "Rh", "Rh", "Rh", "Rh", "Rh", "Rh", "Rh", "Rh", "Ta", "Rh", "Rh", "Rh", "Rh", "Rh", "Rh", "Rh", "Rh", "Rh", "Rh", "Rh", "Rh", "Rh", "Rh", "Rh", "Rh", "Rh", "Rh", "Rh", "Rh", "Rh", "Rh", "Rh", "Rh", "Rh", "Rh", "Rh", "Rh", "Rh", "Rh", "Rh", "Rh", "Rh", "Rh", "Rh", "Rh", "Rh", "Rh", "Rh", "Rh", "Rh", "Rh", "Rh", "Rh", "Rh", "Rh", "Rh", "Rh", "Rh", "Rh", "Rh", "Rh"], "cell": [[7.5994, 0.0, 0.0], [0.0, 8.496387, 0.0], [1.89985, 0.849639, 19.427952]], "positions": [[7.589378, 0.85306, 15.011365], [1.897918, 2.487673, 16.203481], [7.597726, 4.227941, 16.860892], [7.594352, 1.666805, 17.720164], [1.897474, 3.394929, 18.626282], [9.497818, 0.834502, 19.446646], [1.897351, 1.670853, 0.836806], [3.797475, 3.398994, 1.746063], [3.796385, 0.838501, 2.608829], [1.896757, 2.554304, 3.268327], [1.896816, 8.516502, 4.462975], [1.895194, 2.612274, 13.840445], [3.813777, 4.284136, 13.192843], [7.613578, 1.722355, 12.278034], [1.895586, 3.455386, 11.386295], [1.895711, 0.841354, 10.601463], [7.599871, 2.565836, 9.730078], [1.896062, 4.275265, 8.849948], [1.896172, 1.693948, 8.070918], [3.796662, 3.422981, 7.181913], [7.590592, 0.873589, 6.258225], [1.895919, 2.60438, 5.638773], [1.897036, 5.079974, 15.048664], [3.787884, 6.747205, 16.217213], [1.897561, 8.476204, 16.855493], [1.897511, 5.913592, 17.726958], [3.799976, 7.647007, 18.631564], [3.798474, 5.081133, 19.448801], [3.797395, 5.917117, 0.837713], [5.69722, 7.648219, 1.740618], [5.697916, 5.086458, 2.608786], [3.79886, 6.804319, 3.263951], [3.7903, 4.26528, 4.451519], [3.844572, 6.821006, 13.844708], [5.695116, 8.52335, 13.138816], [1.895664, 5.955851, 12.359609], [3.787872, 7.688722, 11.381946], [3.796481, 5.123989, 10.609583], [1.895834, 6.807802, 9.739815], [3.791871, 8.514553, 8.834937], [3.798464, 5.948324, 8.066797], [5.695937, 7.665487, 7.182612], [1.896594, 5.123335, 6.269126], [3.801692, 6.846093, 5.629479], [3.803475, 0.852306, 15.011924], [5.69778, 2.517952, 16.200406], [3.796893, 4.228032, 16.860542], [3.800484, 1.667293, 17.720112], [5.697729, 3.394855, 18.632531], [5.696908, 0.833433, 19.44621], [5.697761, 1.670145, 0.836551], [7.597546, 3.398807, 1.740695], [7.598498, 0.837925, 2.605935], [5.698677, 2.556373, 3.266593], [5.696902, 8.512755, 4.443111], [5.695312, 2.490334, 13.828799], [7.577499, 4.284697, 13.193104], [3.777108, 1.722141, 12.27824], [5.695656, 3.440481, 11.393784], [5.695297, 0.911508, 10.594113], [3.791249, 2.565645, 9.730622], [5.695771, 4.25448, 8.817778], [5.695721, 1.694888, 8.059539], [7.595061, 3.423225, 7.181723], [3.801266, 0.874194, 6.258396], [5.69601, 2.603273, 5.629986], [5.695883, 5.077401, 15.019383], [7.607786, 6.746683, 16.216893], [5.697417, 8.477334, 16.852783], [5.697628, 5.914239, 17.719754], [7.595053, 7.6476, 18.631883], [7.596482, 5.08075, 19.450238], [7.597341, 5.918591, 0.83788], [1.898119, 7.647142, 1.741164], [1.897347, 5.086137, 2.607553], [7.596634, 6.806211, 3.263816], [7.603112, 4.265455, 4.453593], [7.545439, 6.821956, 13.845], [1.896115, 8.527266, 13.19926], [5.695506, 5.964381, 12.266154], [7.603124, 7.688898, 11.382302], [7.594216, 5.124143, 10.609545], [5.695519, 6.828464, 9.72491], [7.599554, 8.51443, 8.835029], [7.593299, 5.948382, 8.066684], [1.895814, 7.678703, 7.142252], [5.695254, 5.123326, 6.251507], [7.589368, 6.844619, 5.629289]]}}, {"cell": "Σ5(210) tilt boundary with one Ta", "site": "in place of one Rh, 0.1 Å from site 3, 11 neighbours at 2.61–2.83 Å and the next at 3.51", "energy_from_the_grain_eV": -0.094, "k_mesh": [4, 4, 2], "energy_eV": -568063.4133063243, "stress_GPa": [[2.0272, -0.0031, 0.004], [-0.0031, 2.4562, 0.1155], [0.004, 0.1155, -0.9809]], "total_site_moment_bohr_magnetons": 0.0, "start_made_by": "relaxation in the learned potential PET-OMat", "start_angstrom": {"symbols": ["Rh", "Rh", "Rh", "Rh", "Rh", "Rh", "Rh", "Rh", "Rh", "Rh", "Rh", "Rh", "Rh", "Rh", "Rh", "Rh", "Rh", "Rh", "Rh", "Rh", "Rh", "Rh", "Rh", "Rh", "Rh", "Rh", "Rh", "Rh", "Rh", "Rh", "Rh", "Rh", "Rh", "Rh", "Rh", "Rh", "Rh", "Rh", "Rh", "Rh", "Rh", "Rh", "Rh", "Rh", "Rh", "Rh", "Rh", "Rh", "Rh", "Rh", "Rh", "Rh", "Rh", "Rh", "Rh", "Rh", "Ta", "Rh", "Rh", "Rh", "Rh", "Rh", "Rh", "Rh", "Rh", "Rh", "Rh", "Rh", "Rh", "Rh", "Rh", "Rh", "Rh", "Rh", "Rh", "Rh", "Rh", "Rh", "Rh", "Rh", "Rh", "Rh", "Rh", "Rh", "Rh", "Rh", "Rh", "Rh"], "cell": [[7.5994, 0.0, 0.0], [0.0, 8.496387, 0.0], [1.89985, 0.849639, 19.427952]], "positions": [[7.595689, 0.928459, 15.029609], [1.900867, 2.554367, 16.202593], [7.597243, 4.282512, 16.81711], [7.598227, 1.720395, 17.728712], [1.894853, 3.448068, 18.628326], [9.497412, 0.886013, 19.450937], [1.898647, 1.722439, 0.838729], [3.798925, 3.445648, 1.741031], [3.798097, 0.885458, 2.610149], [1.898257, 2.613882, 3.263783], [1.896892, 8.516642, 4.44389], [1.932835, 2.500915, 13.826078], [3.794717, 4.230346, 13.178071], [7.59498, 1.682643, 12.279388], [1.889977, 3.402414, 11.387271], [1.888544, 0.823149, 10.611202], [7.594677, 2.526997, 9.729995], [1.891898, 4.231358, 8.847332], [1.896809, 1.659103, 8.07358], [3.795844, 3.384784, 7.174443], [7.595284, 0.838949, 6.272918], [1.89387, 2.551016, 5.631243], [1.928829, 5.078906, 14.983805], [3.798001, 6.825286, 16.204233], [1.894229, 8.527306, 16.868554], [1.895503, 5.96728, 17.720512], [3.798456, 7.692647, 18.638694], [3.798429, 5.134057, 19.444957], [3.797932, 5.968509, 0.840122], [5.698561, 7.693391, 1.741691], [5.699125, 5.132679, 2.608436], [3.799461, 6.859598, 3.263341], [3.7968, 4.268414, 4.44117], [3.795132, 6.754583, 13.822223], [5.691347, 8.482215, 13.194866], [1.886378, 5.919266, 12.28132], [3.794481, 7.676324, 11.379278], [3.795131, 5.080476, 10.609209], [1.892069, 6.771788, 9.726774], [3.795556, 8.472499, 8.838367], [3.795484, 5.904111, 8.075795], [5.69375, 7.629871, 7.176553], [1.898681, 5.085279, 6.262724], [3.7952, 6.798786, 5.630578], [3.794822, 0.794919, 15.04653], [5.695916, 2.554214, 16.202325], [3.798174, 4.279296, 16.87536], [3.798388, 1.715133, 17.726728], [5.701826, 3.448159, 18.6282], [5.698891, 0.88619, 19.450947], [5.697846, 1.723559, 0.838759], [7.597784, 3.445956, 1.74086], [7.598613, 0.886056, 2.609071], [5.698409, 2.612981, 3.264187], [5.696467, 8.516473, 4.442417], [5.657143, 2.501096, 13.826298], [7.594813, 4.228988, 13.321922], [3.795508, 1.683685, 12.241548], [5.69981, 3.401933, 11.387332], [5.701428, 0.823007, 10.610873], [3.794894, 2.520073, 9.701094], [5.699038, 4.231548, 8.847102], [5.694063, 1.659137, 8.073467], [7.59568, 3.383586, 7.183327], [3.795542, 0.838342, 6.262453], [5.696801, 2.551099, 5.631656], [5.66228, 5.079541, 14.982012], [7.597999, 6.821505, 16.188903], [5.701849, 8.527233, 16.868739], [5.700875, 5.967733, 17.72116], [7.597851, 7.692515, 18.630092], [7.598149, 5.134302, 19.441871], [7.598122, 5.967538, 0.83935], [1.898419, 7.695699, 1.746792], [1.897947, 5.133346, 2.610013], [7.596946, 6.863782, 3.264963], [7.59634, 4.26601, 4.445187], [7.594885, 6.788278, 13.828948], [1.899478, 8.482536, 13.195018], [5.704667, 5.919057, 12.281473], [7.594206, 7.626896, 11.382902], [7.594665, 5.067146, 10.640526], [5.698011, 6.771616, 9.72679], [7.595089, 8.471572, 8.841916], [7.595109, 5.914685, 8.048681], [1.898102, 7.629712, 7.176917], [5.692373, 5.08535, 6.262577], [7.595123, 6.797114, 5.630115]]}, "relaxed_by_dft_angstrom": {"symbols": ["Rh", "Rh", "Rh", "Rh", "Rh", "Rh", "Rh", "Rh", "Rh", "Rh", "Rh", "Rh", "Rh", "Rh", "Rh", "Rh", "Rh", "Rh", "Rh", "Rh", "Rh", "Rh", "Rh", "Rh", "Rh", "Rh", "Rh", "Rh", "Rh", "Rh", "Rh", "Rh", "Rh", "Rh", "Rh", "Rh", "Rh", "Rh", "Rh", "Rh", "Rh", "Rh", "Rh", "Rh", "Rh", "Rh", "Rh", "Rh", "Rh", "Rh", "Rh", "Rh", "Rh", "Rh", "Rh", "Rh", "Ta", "Rh", "Rh", "Rh", "Rh", "Rh", "Rh", "Rh", "Rh", "Rh", "Rh", "Rh", "Rh", "Rh", "Rh", "Rh", "Rh", "Rh", "Rh", "Rh", "Rh", "Rh", "Rh", "Rh", "Rh", "Rh", "Rh", "Rh", "Rh", "Rh", "Rh", "Rh"], "cell": [[7.5994, 0.0, 0.0], [0.0, 8.496387, 0.0], [1.89985, 0.849639, 19.427952]], "positions": [[7.596337, 0.939658, 15.015923], [1.901376, 2.553653, 16.206127], [7.596582, 4.288662, 16.823444], [7.596832, 1.724681, 17.72825], [1.89608, 3.45327, 18.629527], [9.495542, 0.887854, 19.450776], [1.89769, 1.723631, 0.839267], [3.797071, 3.450338, 1.741537], [3.796665, 0.888273, 2.609399], [1.896617, 2.618797, 3.264132], [1.898889, 8.517215, 4.444307], [1.929541, 2.500859, 13.826835], [3.795977, 4.229701, 13.171323], [7.595486, 1.679667, 12.279484], [1.890889, 3.399682, 11.385132], [1.887981, 0.820285, 10.613607], [7.595617, 2.524807, 9.734335], [1.892766, 4.226207, 8.848582], [1.895788, 1.654727, 8.07486], [3.796082, 3.385016, 7.170381], [7.595705, 0.835007, 6.270701], [1.894178, 2.547186, 5.630757], [1.926252, 5.072976, 14.981434], [3.797821, 6.836431, 16.204094], [1.886813, 8.529582, 16.866627], [1.89592, 5.970943, 17.718434], [3.797863, 7.696778, 18.638714], [3.798013, 5.136633, 19.442184], [3.796431, 5.972731, 0.841386], [5.697722, 7.699137, 1.745225], [5.698259, 5.135698, 2.606574], [3.798044, 6.862372, 3.264031], [3.797213, 4.270585, 4.439719], [3.795498, 6.751128, 13.825239], [5.687097, 8.480007, 13.193909], [1.88692, 5.913168, 12.292526], [3.795815, 7.677161, 11.381586], [3.795647, 5.077579, 10.611128], [1.893003, 6.767043, 9.729642], [3.796158, 8.467327, 8.837666], [3.796034, 5.898798, 8.082345], [5.694516, 7.628691, 7.175161], [1.897784, 5.082501, 6.263013], [3.795405, 6.794335, 5.631755], [3.796341, 0.796292, 15.059249], [5.693502, 2.553979, 16.20597], [3.797523, 4.283553, 16.864451], [3.79732, 1.714861, 17.723593], [5.698768, 3.453103, 18.62956], [5.698656, 0.888537, 19.451395], [5.697023, 1.727553, 0.837237], [7.597499, 3.451398, 1.739466], [7.598025, 0.891441, 2.607939], [5.6984, 2.619947, 3.263565], [5.695284, 8.517767, 4.440582], [5.661843, 2.500318, 13.82687], [7.595514, 4.22969, 13.311033], [3.795741, 1.680812, 12.245634], [5.700593, 3.399878, 11.38515], [5.703409, 0.820304, 10.613382], [3.796032, 2.514374, 9.697285], [5.699478, 4.226508, 8.848104], [5.696489, 1.654644, 8.074897], [7.595856, 3.381751, 7.183357], [3.796354, 0.835775, 6.259], [5.698042, 2.546534, 5.630922], [5.666282, 5.072601, 14.980266], [7.597219, 6.827591, 16.189103], [5.707839, 8.529366, 16.866451], [5.698742, 5.97125, 17.718661], [7.596622, 7.695358, 18.630857], [7.596427, 5.138197, 19.440938], [7.597917, 5.97109, 0.83892], [1.897204, 7.699522, 1.747447], [1.896666, 5.136525, 2.610906], [7.596797, 6.870824, 3.264826], [7.596403, 4.26878, 4.44122], [7.595122, 6.79162, 13.831042], [1.904637, 8.480057, 13.194078], [5.704416, 5.913458, 12.292113], [7.595464, 7.616395, 11.383247], [7.595542, 5.058806, 10.642601], [5.69863, 6.766984, 9.729493], [7.595709, 8.466476, 8.841215], [7.59577, 5.91022, 8.047711], [1.897717, 7.62876, 7.176311], [5.694529, 5.08258, 6.262678], [7.596155, 6.791166, 5.627191]]}}, {"cell": "clean Σ9(221) tilt boundary", "k_mesh": [4, 4, 2], "energy_eV": -615856.3910071611, "stress_GPa": [[0.2942, -0.0, -0.0], [-0.0, -0.4854, -0.0], [-0.0, -0.0, -0.7075]], "total_site_moment_bohr_magnetons": 0.0, "start_made_by": "relaxation in the learned potential PET-OMat", "start_angstrom": {"symbols": ["Rh", "Rh", "Rh", "Rh", "Rh", "Rh", "Rh", "Rh", "Rh", "Rh", "Rh", "Rh", "Rh", "Rh", "Rh", "Rh", "Rh", "Rh", "Rh", "Rh", "Rh", "Rh", "Rh", "Rh", "Rh", "Rh", "Rh", "Rh", "Rh", "Rh", "Rh", "Rh", "Rh", "Rh", "Rh", "Rh", "Rh", "Rh", "Rh", "Rh", "Rh", "Rh", "Rh", "Rh", "Rh", "Rh", "Rh", "Rh", "Rh", "Rh", "Rh", "Rh", "Rh", "Rh", "Rh", "Rh", "Rh", "Rh", "Rh", "Rh", "Rh", "Rh", "Rh", "Rh", "Rh", "Rh", "Rh", "Rh", "Rh", "Rh", "Rh", "Rh", "Rh", "Rh", "Rh", "Rh", "Rh", "Rh", "Rh", "Rh", "Rh", "Rh", "Rh", "Rh", "Rh", "Rh", "Rh", "Rh", "Rh", "Rh", "Rh", "Rh", "Rh", "Rh", "Rh", "Rh"], "cell": [[8.060381, -0.0, -0.0], [-0.0, 8.060381, -0.0], [0.0, 0.0, 20.782022]], "positions": [[3.3586, 7.579174, 16.051456], [4.701997, 1.852554, 16.621307], [3.3586, 4.03587, 17.299337], [4.701997, 6.291034, 17.965432], [3.3586, 0.482644, 18.555604], [4.701997, 2.700612, 19.188815], [3.3586, 4.92499, 19.835748], [4.701997, 7.198304, 20.455529], [0.671807, 1.362302, 0.320441], [2.015203, 3.58027, 0.953652], [0.671807, 5.832261, 1.543824], [2.015203, 0.027043, 2.209919], [0.671807, 2.21036, 2.887949], [2.015203, 4.54412, 3.4578], [0.671807, 6.694467, 4.010562], [2.015203, 2.664277, 5.107683], [2.015203, 5.428828, 15.498694], [3.3586, 1.398637, 14.401573], [2.015203, 3.548984, 13.848811], [3.3586, 5.882744, 13.27896], [2.015203, 8.066061, 12.600929], [3.3586, 2.260843, 11.934835], [2.015203, 4.512834, 11.344663], [3.3586, 6.730802, 10.711452], [2.015203, 0.8948, 10.064519], [3.3586, 3.168114, 9.444737], [2.015203, 5.392493, 8.797804], [3.3586, 7.61046, 8.164593], [2.015203, 1.80207, 7.574421], [3.3586, 4.057234, 6.908327], [2.015203, 6.240551, 6.230296], [3.3586, 0.51393, 5.660445], [6.045394, 7.579174, 16.051456], [7.388791, 1.852554, 16.621307], [6.045394, 4.03587, 17.299337], [7.388791, 6.291034, 17.965432], [6.045394, 0.482644, 18.555604], [7.388791, 2.700612, 19.188815], [6.045394, 4.92499, 19.835748], [7.388791, 7.198304, 20.455529], [3.3586, 1.362302, 0.320441], [4.701997, 3.58027, 0.953652], [3.3586, 5.832261, 1.543824], [4.701997, 0.027043, 2.209919], [3.3586, 2.21036, 2.887949], [4.701997, 4.54412, 3.4578], [3.3586, 6.694467, 4.010562], [4.701997, 2.664277, 5.107683], [4.701997, 5.428828, 15.498694], [6.045394, 1.398637, 14.401573], [4.701997, 3.548984, 13.848811], [6.045394, 5.882744, 13.27896], [4.701997, 8.066061, 12.600929], [6.045394, 2.260843, 11.934835], [4.701997, 4.512834, 11.344663], [6.045394, 6.730802, 10.711452], [4.701997, 0.8948, 10.064519], [6.045394, 3.168114, 9.444737], [4.701997, 5.392493, 8.797804], [6.045394, 7.61046, 8.164593], [4.701997, 1.80207, 7.574421], [6.045394, 4.057234, 6.908327], [4.701997, 6.240551, 6.230296], [6.045394, 0.51393, 5.660445], [0.671807, 7.579174, 16.051456], [2.015203, 1.852554, 16.621307], [0.671807, 4.03587, 17.299337], [2.015203, 6.291034, 17.965432], [0.671807, 0.482644, 18.555604], [2.015203, 2.700612, 19.188815], [0.671807, 4.92499, 19.835748], [2.015203, 7.198304, 20.455529], [6.045394, 1.362302, 0.320441], [7.388791, 3.58027, 0.953652], [6.045394, 5.832261, 1.543824], [7.388791, 0.027043, 2.209919], [6.045394, 2.21036, 2.887949], [7.388791, 4.54412, 3.4578], [6.045394, 6.694467, 4.010562], [7.388791, 2.664277, 5.107683], [7.388791, 5.428828, 15.498694], [0.671807, 1.398637, 14.401573], [7.388791, 3.548984, 13.848811], [0.671807, 5.882744, 13.27896], [7.388791, 8.066061, 12.600929], [0.671807, 2.260843, 11.934835], [7.388791, 4.512834, 11.344663], [0.671807, 6.730802, 10.711452], [7.388791, 0.8948, 10.064519], [0.671807, 3.168114, 9.444737], [7.388791, 5.392493, 8.797804], [0.671807, 7.61046, 8.164593], [7.388791, 1.80207, 7.574421], [0.671807, 4.057234, 6.908327], [7.388791, 6.240551, 6.230296], [0.671807, 0.51393, 5.660445]]}, "relaxed_by_dft_angstrom": {"symbols": ["Rh", "Rh", "Rh", "Rh", "Rh", "Rh", "Rh", "Rh", "Rh", "Rh", "Rh", "Rh", "Rh", "Rh", "Rh", "Rh", "Rh", "Rh", "Rh", "Rh", "Rh", "Rh", "Rh", "Rh", "Rh", "Rh", "Rh", "Rh", "Rh", "Rh", "Rh", "Rh", "Rh", "Rh", "Rh", "Rh", "Rh", "Rh", "Rh", "Rh", "Rh", "Rh", "Rh", "Rh", "Rh", "Rh", "Rh", "Rh", "Rh", "Rh", "Rh", "Rh", "Rh", "Rh", "Rh", "Rh", "Rh", "Rh", "Rh", "Rh", "Rh", "Rh", "Rh", "Rh", "Rh", "Rh", "Rh", "Rh", "Rh", "Rh", "Rh", "Rh", "Rh", "Rh", "Rh", "Rh", "Rh", "Rh", "Rh", "Rh", "Rh", "Rh", "Rh", "Rh", "Rh", "Rh", "Rh", "Rh", "Rh", "Rh", "Rh", "Rh", "Rh", "Rh", "Rh", "Rh"], "cell": [[8.060381, 0.0, 0.0], [0.0, 8.060381, 0.0], [0.0, 0.0, 20.782022]], "positions": [[3.3586, 7.581341, 16.048625], [4.701997, 1.863163, 16.630248], [3.3586, 4.046292, 17.308897], [4.701997, 6.29341, 17.966564], [3.3586, 0.483321, 18.555436], [4.701997, 2.701338, 19.191984], [3.3586, 4.923671, 19.841101], [4.701997, 7.199623, 20.450177], [0.671807, 1.361575, 0.317271], [2.015203, 3.579593, 0.95382], [0.671807, 5.829884, 1.542692], [2.015203, 0.016621, 2.200359], [0.671807, 2.199751, 2.879008], [2.015203, 4.541954, 3.460631], [0.671807, 6.699629, 4.013869], [2.015203, 2.669439, 5.104376], [2.015203, 5.423666, 15.495387], [3.3586, 1.393475, 14.40488], [2.015203, 3.551151, 13.851642], [3.3586, 5.893353, 13.270019], [2.015203, 8.076483, 12.59137], [3.3586, 2.26322, 11.933703], [2.015203, 4.513511, 11.344831], [3.3586, 6.731529, 10.708282], [2.015203, 0.893481, 10.059166], [3.3586, 3.169433, 9.45009], [2.015203, 5.391766, 8.800973], [3.3586, 7.609784, 8.164425], [2.015203, 1.799694, 7.575553], [3.3586, 4.046812, 6.917886], [2.015203, 6.229941, 6.239237], [3.3586, 0.511763, 5.657614], [6.045394, 7.581341, 16.048625], [7.388791, 1.863163, 16.630248], [6.045394, 4.046292, 17.308897], [7.388791, 6.29341, 17.966564], [6.045394, 0.483321, 18.555436], [7.388791, 2.701338, 19.191984], [6.045394, 4.923671, 19.841101], [7.388791, 7.199623, 20.450177], [3.3586, 1.361575, 0.317271], [4.701997, 3.579593, 0.95382], [3.3586, 5.829884, 1.542692], [4.701997, 0.016621, 2.200359], [3.3586, 2.199751, 2.879008], [4.701997, 4.541954, 3.460631], [3.3586, 6.699629, 4.013869], [4.701997, 2.669439, 5.104376], [4.701997, 5.423666, 15.495387], [6.045394, 1.393475, 14.40488], [4.701997, 3.551151, 13.851642], [6.045394, 5.893353, 13.270019], [4.701997, 8.076483, 12.59137], [6.045394, 2.26322, 11.933703], [4.701997, 4.513511, 11.344831], [6.045394, 6.731529, 10.708282], [4.701997, 0.893481, 10.059166], [6.045394, 3.169433, 9.45009], [4.701997, 5.391766, 8.800973], [6.045394, 7.609784, 8.164425], [4.701997, 1.799694, 7.575553], [6.045394, 4.046812, 6.917886], [4.701997, 6.229941, 6.239237], [6.045394, 0.511763, 5.657614], [0.671807, 7.581341, 16.048625], [2.015203, 1.863163, 16.630248], [0.671807, 4.046292, 17.308897], [2.015203, 6.29341, 17.966564], [0.671807, 0.483321, 18.555436], [2.015203, 2.701338, 19.191984], [0.671807, 4.923671, 19.841101], [2.015203, 7.199623, 20.450177], [6.045394, 1.361575, 0.317271], [7.388791, 3.579593, 0.95382], [6.045394, 5.829884, 1.542692], [7.388791, 0.016621, 2.200359], [6.045394, 2.199751, 2.879008], [7.388791, 4.541954, 3.460631], [6.045394, 6.699629, 4.013869], [7.388791, 2.669439, 5.104376], [7.388791, 5.423666, 15.495387], [0.671807, 1.393475, 14.40488], [7.388791, 3.551151, 13.851642], [0.671807, 5.893353, 13.270019], [7.388791, 8.076483, 12.59137], [0.671807, 2.26322, 11.933703], [7.388791, 4.513511, 11.344831], [0.671807, 6.731529, 10.708282], [7.388791, 0.893481, 10.059166], [0.671807, 3.169433, 9.45009], [7.388791, 5.391766, 8.800973], [0.671807, 7.609784, 8.164425], [7.388791, 1.799694, 7.575553], [0.671807, 4.046812, 6.917886], [7.388791, 6.229941, 6.239237], [0.671807, 0.511763, 5.657614]]}}, {"cell": "Σ9(221) tilt boundary with one Ta", "site": "in place of one Rh, 0.0 Å from site 6, with like sites only 2.68 Å apart, 12 neighbours at 2.65–2.73 Å and the next at 3.77", "energy_from_the_grain_eV": -0.157, "k_mesh": [4, 4, 2], "energy_eV": -619387.8962620508, "stress_GPa": [[-0.3914, -0.0, -0.0], [-0.0, -1.2328, 0.041], [-0.0, 0.041, -1.2366]], "total_site_moment_bohr_magnetons": 0.0, "start_made_by": "relaxation in the learned potential PET-OMat", "start_angstrom": {"symbols": ["Rh", "Rh", "Rh", "Rh", "Rh", "Rh", "Rh", "Rh", "Rh", "Rh", "Rh", "Rh", "Rh", "Rh", "Rh", "Rh", "Rh", "Rh", "Rh", "Rh", "Rh", "Rh", "Rh", "Rh", "Rh", "Rh", "Rh", "Rh", "Rh", "Rh", "Rh", "Rh", "Rh", "Rh", "Rh", "Rh", "Rh", "Rh", "Rh", "Rh", "Rh", "Rh", "Rh", "Rh", "Rh", "Rh", "Rh", "Rh", "Rh", "Rh", "Rh", "Rh", "Rh", "Rh", "Rh", "Rh", "Rh", "Rh", "Rh", "Rh", "Rh", "Rh", "Rh", "Rh", "Rh", "Rh", "Rh", "Rh", "Rh", "Rh", "Rh", "Ta", "Rh", "Rh", "Rh", "Rh", "Rh", "Rh", "Rh", "Rh", "Rh", "Rh", "Rh", "Rh", "Rh", "Rh", "Rh", "Rh", "Rh", "Rh", "Rh", "Rh", "Rh", "Rh", "Rh", "Rh"], "cell": [[8.060381, 0.0, 0.0], [0.0, 8.060381, 0.0], [0.0, 0.0, 20.782022]], "positions": [[3.358839, 7.597566, 16.057156], [4.715886, 1.916309, 16.580154], [3.357854, 4.067732, 17.310303], [4.706515, 6.322312, 17.975873], [3.353548, 0.505883, 18.555151], [4.71761, 2.705739, 19.182054], [3.357923, 4.948403, 19.845192], [4.674281, 7.228048, 20.462607], [0.670239, 1.407968, 0.320639], [2.016148, 3.616709, 0.961007], [0.673663, 5.853423, 1.562979], [2.016148, 0.050824, 2.219774], [0.670792, 2.25128, 2.865483], [2.016148, 4.562855, 3.494511], [0.671132, 6.722368, 4.021634], [2.016148, 2.638304, 5.102519], [2.016148, 5.433872, 15.48115], [3.353242, 1.376874, 14.397241], [2.016148, 3.543895, 13.856055], [3.361584, 5.87317, 13.26095], [2.016148, 8.056106, 12.589579], [3.360022, 2.247097, 11.937223], [2.016148, 4.494532, 11.344691], [3.359318, 6.709344, 10.704673], [2.016148, 0.874564, 10.064275], [3.359815, 3.151061, 9.45597], [2.016148, 5.367829, 8.798858], [3.359535, 7.584527, 8.169911], [2.016148, 1.782252, 7.585911], [3.359081, 4.01971, 6.919423], [2.016148, 6.199261, 6.231624], [3.360145, 0.49362, 5.688995], [6.046338, 7.603494, 16.069777], [7.37679, 1.916309, 16.580154], [6.046338, 4.079549, 17.318209], [7.386162, 6.322312, 17.975873], [6.046338, 0.514934, 18.558364], [7.375067, 2.705739, 19.182054], [6.046338, 4.954388, 19.8452], [7.418395, 7.228048, 20.462607], [3.362057, 1.407968, 0.320639], [4.719225, 3.644676, 0.972085], [3.358632, 5.853423, 1.562979], [4.705054, 0.047173, 2.207183], [3.361503, 2.25128, 2.865483], [4.708861, 4.556044, 3.53521], [3.361163, 6.722368, 4.021634], [4.705381, 2.632133, 5.107357], [4.703094, 5.448383, 15.495768], [6.046338, 1.370128, 14.389007], [4.702776, 3.538672, 13.876189], [6.046338, 5.869905, 13.264485], [4.702602, 8.056189, 12.589604], [6.046338, 2.248955, 11.936336], [4.703119, 4.493004, 11.350542], [6.046338, 6.709632, 10.708328], [4.703268, 0.873732, 10.064797], [6.046338, 3.151313, 9.455938], [4.703132, 5.368096, 8.800117], [6.046338, 7.583703, 8.170671], [4.702667, 1.78113, 7.58828], [6.046338, 4.019615, 6.922208], [4.704428, 6.196218, 6.229945], [6.046338, 0.489123, 5.690899], [0.673456, 7.597566, 16.057156], [2.016148, 1.893793, 16.622126], [0.674442, 4.067732, 17.310303], [2.016148, 6.315138, 17.962974], [0.678747, 0.505883, 18.555151], [2.016148, 2.729853, 19.190129], [0.674372, 4.948403, 19.845192], [2.016148, 7.24264, 20.483037], [6.046338, 1.393471, 0.32204], [7.373451, 3.644676, 0.972085], [6.046338, 5.85327, 1.555955], [7.387622, 0.047173, 2.207183], [6.046338, 2.232714, 2.867851], [7.383815, 4.556044, 3.53521], [6.046338, 6.730679, 4.01427], [7.387295, 2.632133, 5.107357], [7.389582, 5.448383, 15.495768], [0.679054, 1.376874, 14.397241], [7.3899, 3.538672, 13.876189], [0.670711, 5.87317, 13.26095], [7.390074, 8.056189, 12.589604], [0.672273, 2.247097, 11.937223], [7.389557, 4.493004, 11.350542], [0.672977, 6.709344, 10.704673], [7.389408, 0.873732, 10.064797], [0.672481, 3.151061, 9.45597], [7.389544, 5.368096, 8.800117], [0.67276, 7.584527, 8.169911], [7.390009, 1.78113, 7.58828], [0.673214, 4.01971, 6.919423], [7.388248, 6.196218, 6.229945], [0.67215, 0.49362, 5.688995]]}, "relaxed_by_dft_angstrom": {"symbols": ["Rh", "Rh", "Rh", "Rh", "Rh", "Rh", "Rh", "Rh", "Rh", "Rh", "Rh", "Rh", "Rh", "Rh", "Rh", "Rh", "Rh", "Rh", "Rh", "Rh", "Rh", "Rh", "Rh", "Rh", "Rh", "Rh", "Rh", "Rh", "Rh", "Rh", "Rh", "Rh", "Rh", "Rh", "Rh", "Rh", "Rh", "Rh", "Rh", "Rh", "Rh", "Rh", "Rh", "Rh", "Rh", "Rh", "Rh", "Rh", "Rh", "Rh", "Rh", "Rh", "Rh", "Rh", "Rh", "Rh", "Rh", "Rh", "Rh", "Rh", "Rh", "Rh", "Rh", "Rh", "Rh", "Rh", "Rh", "Rh", "Rh", "Rh", "Rh", "Ta", "Rh", "Rh", "Rh", "Rh", "Rh", "Rh", "Rh", "Rh", "Rh", "Rh", "Rh", "Rh", "Rh", "Rh", "Rh", "Rh", "Rh", "Rh", "Rh", "Rh", "Rh", "Rh", "Rh", "Rh"], "cell": [[8.060381, 0.0, 0.0], [0.0, 8.060381, 0.0], [0.0, 0.0, 20.782022]], "positions": [[3.357191, 7.593141, 16.051561], [4.716394, 1.918239, 16.577595], [3.357768, 4.063437, 17.316372], [4.70357, 6.324042, 17.976875], [3.349741, 0.505649, 18.549859], [4.720381, 2.699886, 19.187399], [3.356179, 4.945547, 19.846028], [4.669959, 7.225065, 20.458208], [0.673202, 1.405929, 0.321392], [2.016148, 3.615485, 0.961329], [0.67404, 5.856513, 1.558111], [2.016148, 0.053367, 2.228215], [0.671288, 2.249016, 2.872194], [2.016148, 4.558332, 3.484483], [0.672522, 6.712326, 4.025481], [2.016148, 2.649436, 5.10509], [2.016148, 5.422127, 15.484882], [3.353197, 1.380076, 14.400212], [2.016148, 3.54631, 13.845639], [3.360356, 5.872188, 13.263446], [2.016148, 8.055043, 12.592697], [3.360255, 2.245659, 11.9367], [2.016148, 4.494193, 11.343113], [3.359212, 6.710544, 10.706814], [2.016148, 0.875465, 10.063588], [3.360224, 3.151568, 9.454326], [2.016148, 5.370972, 8.801306], [3.358861, 7.589414, 8.16902], [2.016148, 1.782207, 7.583615], [3.358987, 4.02626, 6.920231], [2.016148, 6.20725, 6.236143], [3.361055, 0.503312, 5.674977], [6.046338, 7.59979, 16.067677], [7.376282, 1.918239, 16.577595], [6.046338, 4.079238, 17.320946], [7.389106, 6.324042, 17.976875], [6.046338, 0.508762, 18.557788], [7.372295, 2.699886, 19.187399], [6.046338, 4.953226, 19.843806], [7.422717, 7.225065, 20.458208], [3.359093, 1.405929, 0.321392], [4.722687, 3.642501, 0.974604], [3.358256, 5.856513, 1.558111], [4.704172, 0.043286, 2.202996], [3.361007, 2.249016, 2.872194], [4.710126, 4.554428, 3.521889], [3.359773, 6.712326, 4.025481], [4.706217, 2.645718, 5.110437], [4.701128, 5.442432, 15.49721], [6.046338, 1.369989, 14.387854], [4.702378, 3.536479, 13.872496], [6.046338, 5.869345, 13.268727], [4.701714, 8.053513, 12.591195], [6.046338, 2.246921, 11.936704], [4.703806, 4.492644, 11.350572], [6.046338, 6.710599, 10.711418], [4.703452, 0.87369, 10.064788], [6.046338, 3.152143, 9.454799], [4.70288, 5.372072, 8.801927], [6.046338, 7.588758, 8.169972], [4.703503, 1.780645, 7.587719], [6.046338, 4.026058, 6.92501], [4.704736, 6.20407, 6.237146], [6.046338, 0.497427, 5.678567], [0.675104, 7.593141, 16.051561], [2.016148, 1.889187, 16.628445], [0.674527, 4.063437, 17.316372], [2.016148, 6.320463, 17.971082], [0.682555, 0.505649, 18.549859], [2.016148, 2.723164, 19.196378], [0.676117, 4.945547, 19.846028], [2.016148, 7.239624, 20.486402], [6.046338, 1.390791, 0.31977], [7.369989, 3.642501, 0.974604], [6.046338, 5.86259, 1.552745], [7.388505, 0.043286, 2.202996], [6.046338, 2.225896, 2.873662], [7.382551, 4.554428, 3.521889], [6.046338, 6.720335, 4.017721], [7.38646, 2.645718, 5.110437], [7.391548, 5.442432, 15.49721], [0.679098, 1.380076, 14.400212], [7.390298, 3.536479, 13.872496], [0.671939, 5.872188, 13.263446], [7.390963, 8.053513, 12.591195], [0.67204, 2.245659, 11.9367], [7.38887, 4.492644, 11.350572], [0.673083, 6.710544, 10.706814], [7.389225, 0.87369, 10.064788], [0.672071, 3.151568, 9.454326], [7.389796, 5.372072, 8.801927], [0.673435, 7.589414, 8.16902], [7.389173, 1.780645, 7.587719], [0.673308, 4.02626, 6.920231], [7.38794, 6.20407, 6.237146], [0.67124, 0.503312, 5.674977]]}}, {"cell": "Σ9(221) tilt boundary with one Ta", "site": "in place of one Rh, 0.1 Å from site 2, with like sites only 2.69 Å apart, 11 neighbours at 2.50–3.07 Å and the next at 3.63", "energy_from_the_grain_eV": 0.01, "k_mesh": [4, 4, 2], "energy_eV": -619387.727372304, "stress_GPa": [[-0.1867, -0.0, -0.0], [-0.0, -1.1687, -0.0006], [-0.0, -0.0006, -1.331]], "total_site_moment_bohr_magnetons": 0.0, "start_made_by": "relaxation in the learned potential PET-OMat", "start_angstrom": {"symbols": ["Rh", "Rh", "Rh", "Rh", "Rh", "Rh", "Rh", "Rh", "Rh", "Rh", "Rh", "Rh", "Rh", "Rh", "Rh", "Rh", "Rh", "Rh", "Rh", "Rh", "Rh", "Rh", "Rh", "Rh", "Rh", "Rh", "Rh", "Rh", "Rh", "Rh", "Rh", "Rh", "Rh", "Rh", "Rh", "Rh", "Rh", "Rh", "Rh", "Rh", "Rh", "Rh", "Rh", "Rh", "Rh", "Rh", "Rh", "Rh", "Rh", "Rh", "Rh", "Rh", "Rh", "Rh", "Rh", "Rh", "Rh", "Rh", "Rh", "Rh", "Rh", "Rh", "Rh", "Rh", "Ta", "Rh", "Rh", "Rh", "Rh", "Rh", "Rh", "Rh", "Rh", "Rh", "Rh", "Rh", "Rh", "Rh", "Rh", "Rh", "Rh", "Rh", "Rh", "Rh", "Rh", "Rh", "Rh", "Rh", "Rh", "Rh", "Rh", "Rh", "Rh", "Rh", "Rh", "Rh"], "cell": [[8.060381, 0.0, 0.0], [0.0, 8.060381, 0.0], [0.0, 0.0, 20.782022]], "positions": [[3.339737, 7.58339, 16.050145], [4.702941, 1.853529, 16.641114], [3.374674, 4.055919, 17.354708], [4.702941, 6.279128, 17.980645], [3.363879, 0.472577, 18.56342], [4.702941, 2.68251, 19.211905], [3.368505, 4.909072, 19.877534], [4.702941, 7.194976, 20.460596], [0.672751, 1.370433, 0.354304], [2.014173, 3.582099, 0.968478], [0.672751, 5.832576, 1.547194], [2.017656, 0.015063, 2.210961], [0.672751, 2.19665, 2.886587], [2.014762, 4.54902, 3.474735], [0.672751, 6.703963, 4.020614], [2.015649, 2.672072, 5.108801], [2.0389, 5.356463, 15.510913], [3.350491, 1.420782, 14.411248], [2.020432, 3.58285, 13.778463], [3.361849, 5.913162, 13.287141], [2.014114, 8.088617, 12.612249], [3.363358, 2.269815, 11.926596], [2.019177, 4.532654, 11.327802], [3.358416, 6.747881, 10.713421], [2.017051, 0.90061, 10.060929], [3.360994, 3.180109, 9.448788], [2.016573, 5.405297, 8.80092], [3.359389, 7.617999, 8.165146], [2.016454, 1.807782, 7.577398], [3.360065, 4.056008, 6.919738], [2.015596, 6.236939, 6.241675], [3.360074, 0.517624, 5.663105], [6.066145, 7.58339, 16.050145], [7.379784, 1.860289, 16.648881], [6.031209, 4.055919, 17.354708], [7.405892, 6.301628, 17.966482], [6.042004, 0.472577, 18.56342], [7.392519, 2.691662, 19.206543], [6.037378, 4.909072, 19.877534], [7.394242, 7.203247, 20.454512], [3.355866, 1.356388, 0.330857], [4.702941, 3.58076, 0.96521], [3.35798, 5.834319, 1.558166], [4.702941, 0.018047, 2.212263], [3.36189, 2.20198, 2.886187], [4.702941, 4.546054, 3.473059], [3.360491, 6.703185, 4.024616], [4.702941, 2.672693, 5.111226], [4.702941, 5.412614, 15.515691], [6.055392, 1.420782, 14.411248], [4.702941, 3.562637, 13.844524], [6.044034, 5.913162, 13.287141], [4.702941, 8.089159, 12.600717], [6.042524, 2.269815, 11.926596], [4.702941, 4.530658, 11.347756], [6.047467, 6.747881, 10.713421], [4.702941, 0.900114, 10.058741], [6.044889, 3.180109, 9.448788], [4.702941, 5.404, 8.806663], [6.046494, 7.617999, 8.165146], [4.702941, 1.809478, 7.580894], [6.045818, 4.056008, 6.919738], [4.702941, 6.236982, 6.246397], [6.045808, 0.517624, 5.663105], [0.672751, 7.521388, 15.909217], [2.026099, 1.860289, 16.648881], [0.672751, 4.040519, 17.332782], [1.99999, 6.301628, 17.966482], [0.672751, 0.471567, 18.514399], [2.013364, 2.691662, 19.206543], [0.672751, 4.921599, 19.847903], [2.011641, 7.203247, 20.454512], [6.050017, 1.356388, 0.330857], [7.39171, 3.582099, 0.968478], [6.047902, 5.834319, 1.558166], [7.388227, 0.015063, 2.210961], [6.043993, 2.20198, 2.886187], [7.391121, 4.54902, 3.474735], [6.045391, 6.703185, 4.024616], [7.390234, 2.672072, 5.108801], [7.366983, 5.356463, 15.510913], [0.672751, 1.458585, 14.406844], [7.38545, 3.58285, 13.778463], [0.672751, 5.909339, 13.301441], [7.391769, 8.088617, 12.612249], [0.672751, 2.271763, 11.908145], [7.386706, 4.532654, 11.327802], [0.672751, 6.746711, 10.718235], [7.388832, 0.90061, 10.060929], [0.672751, 3.181842, 9.441932], [7.38931, 5.405297, 8.80092], [0.672751, 7.618698, 8.167413], [7.389429, 1.807782, 7.577398], [0.672751, 4.054886, 6.919859], [7.390286, 6.236939, 6.241675], [0.672751, 0.516194, 5.663729]]}, "relaxed_by_dft_angstrom": {"symbols": ["Rh", "Rh", "Rh", "Rh", "Rh", "Rh", "Rh", "Rh", "Rh", "Rh", "Rh", "Rh", "Rh", "Rh", "Rh", "Rh", "Rh", "Rh", "Rh", "Rh", "Rh", "Rh", "Rh", "Rh", "Rh", "Rh", "Rh", "Rh", "Rh", "Rh", "Rh", "Rh", "Rh", "Rh", "Rh", "Rh", "Rh", "Rh", "Rh", "Rh", "Rh", "Rh", "Rh", "Rh", "Rh", "Rh", "Rh", "Rh", "Rh", "Rh", "Rh", "Rh", "Rh", "Rh", "Rh", "Rh", "Rh", "Rh", "Rh", "Rh", "Rh", "Rh", "Rh", "Rh", "Ta", "Rh", "Rh", "Rh", "Rh", "Rh", "Rh", "Rh", "Rh", "Rh", "Rh", "Rh", "Rh", "Rh", "Rh", "Rh", "Rh", "Rh", "Rh", "Rh", "Rh", "Rh", "Rh", "Rh", "Rh", "Rh", "Rh", "Rh", "Rh", "Rh", "Rh", "Rh"], "cell": [[8.060381, 0.0, 0.0], [0.0, 8.060381, 0.0], [0.0, 0.0, 20.782022]], "positions": [[3.340037, 7.591482, 16.064075], [4.702941, 1.861807, 16.625304], [3.376965, 4.057046, 17.354974], [4.702941, 6.283624, 17.987259], [3.358751, 0.476532, 18.559963], [4.702941, 2.678497, 19.211553], [3.371787, 4.907327, 19.876317], [4.702941, 7.194956, 20.461286], [0.672751, 1.370933, 0.349683], [2.013075, 3.579787, 0.969809], [0.672751, 5.83218, 1.544665], [2.017331, 0.014162, 2.211292], [0.672751, 2.18861, 2.89146], [2.014502, 4.547674, 3.467777], [0.672751, 6.697841, 4.022365], [2.017118, 2.679402, 5.109196], [2.044469, 5.363494, 15.512424], [3.351299, 1.410797, 14.403641], [2.016226, 3.575166, 13.796019], [3.36385, 5.904941, 13.281201], [2.014923, 8.085025, 12.605434], [3.362367, 2.275917, 11.927929], [2.016771, 4.529925, 11.332726], [3.358963, 6.744125, 10.70996], [2.017163, 0.903722, 10.06284], [3.361584, 3.18107, 9.448699], [2.015893, 5.406866, 8.80075], [3.36017, 7.62112, 8.164846], [2.017344, 1.808709, 7.575239], [3.359076, 4.061581, 6.920537], [2.014985, 6.244428, 6.245374], [3.360743, 0.522313, 5.657242], [6.065846, 7.591482, 16.064075], [7.377477, 1.871946, 16.636053], [6.028918, 4.057046, 17.354974], [7.406616, 6.297985, 17.972097], [6.047132, 0.476532, 18.559963], [7.391575, 2.693947, 19.206315], [6.034096, 4.907327, 19.876317], [7.395839, 7.201981, 20.453963], [3.354159, 1.354173, 0.329688], [4.702941, 3.572862, 0.973007], [3.35882, 5.834163, 1.557684], [4.702941, 0.016571, 2.212482], [3.362172, 2.197729, 2.892475], [4.702941, 4.543311, 3.468082], [3.359854, 6.699491, 4.026203], [4.702941, 2.680541, 5.115491], [4.702941, 5.418579, 15.518554], [6.054583, 1.410797, 14.403641], [4.702941, 3.551965, 13.859789], [6.042033, 5.904941, 13.281201], [4.702941, 8.085519, 12.594753], [6.043516, 2.275917, 11.927929], [4.702941, 4.529946, 11.351556], [6.04692, 6.744125, 10.70996], [4.702941, 0.901339, 10.061574], [6.044298, 3.18107, 9.448699], [4.702941, 5.404027, 8.804275], [6.045712, 7.62112, 8.164846], [4.702941, 1.811255, 7.581641], [6.046807, 4.061581, 6.920537], [4.702941, 6.241895, 6.246585], [6.045139, 0.522313, 5.657242], [0.672751, 7.509292, 15.928826], [2.028406, 1.871946, 16.636053], [0.672751, 4.038011, 17.324048], [1.999266, 6.297985, 17.972097], [0.672751, 0.479933, 18.499332], [2.014308, 2.693947, 19.206315], [0.672751, 4.921082, 19.846672], [2.010044, 7.201981, 20.453963], [6.051724, 1.354173, 0.329688], [7.392807, 3.579787, 0.969809], [6.047062, 5.834163, 1.557684], [7.388551, 0.014162, 2.211292], [6.04371, 2.197729, 2.892475], [7.391381, 4.547674, 3.467777], [6.046029, 6.699491, 4.026203], [7.388764, 2.679402, 5.109196], [7.361414, 5.363494, 15.512424], [0.672751, 1.43226, 14.402026], [7.389657, 3.575166, 13.796019], [0.672751, 5.909665, 13.305917], [7.39096, 8.085025, 12.605434], [0.672751, 2.271818, 11.901773], [7.389112, 4.529925, 11.332726], [0.672751, 6.742639, 10.718917], [7.388719, 0.903722, 10.06284], [0.672751, 3.182002, 9.437802], [7.389989, 5.406866, 8.80075], [0.672751, 7.621942, 8.170257], [7.388538, 1.808709, 7.575239], [0.672751, 4.059992, 6.917884], [7.390898, 6.244428, 6.245374], [0.672751, 0.520114, 5.658811]]}}, {"cell": "Σ9(221) tilt boundary with one Ta", "site": "in place of one Rh, 0.1 Å from site 4, with like sites only 2.69 Å apart, 11 neighbours at 2.63–2.73 Å and the next at 3.65", "energy_from_the_grain_eV": 0.071, "k_mesh": [4, 4, 2], "energy_eV": -619387.6697479625, "stress_GPa": [[-0.542, -0.0, -0.0], [-0.0, -1.3898, -0.2116], [-0.0, -0.2116, -1.0657]], "total_site_moment_bohr_magnetons": 0.0, "start_made_by": "relaxation in the learned potential PET-OMat", "start_angstrom": {"symbols": ["Rh", "Rh", "Rh", "Rh", "Rh", "Rh", "Rh", "Rh", "Rh", "Rh", "Rh", "Rh", "Rh", "Rh", "Rh", "Rh", "Rh", "Rh", "Rh", "Rh", "Rh", "Rh", "Rh", "Rh", "Rh", "Rh", "Rh", "Rh", "Rh", "Rh", "Rh", "Rh", "Rh", "Rh", "Rh", "Rh", "Rh", "Rh", "Rh", "Rh", "Rh", "Rh", "Rh", "Rh", "Rh", "Rh", "Rh", "Rh", "Rh", "Rh", "Rh", "Rh", "Rh", "Rh", "Rh", "Rh", "Rh", "Rh", "Rh", "Rh", "Rh", "Rh", "Rh", "Rh", "Rh", "Rh", "Ta", "Rh", "Rh", "Rh", "Rh", "Rh", "Rh", "Rh", "Rh", "Rh", "Rh", "Rh", "Rh", "Rh", "Rh", "Rh", "Rh", "Rh", "Rh", "Rh", "Rh", "Rh", "Rh", "Rh", "Rh", "Rh", "Rh", "Rh", "Rh", "Rh"], "cell": [[8.060381, 0.0, 0.0], [0.0, 8.060381, 0.0], [0.0, 0.0, 20.782022]], "positions": [[3.383628, 7.611177, 16.102709], [4.702941, 1.937658, 16.605885], [3.332551, 4.099841, 17.303625], [4.702941, 6.318122, 17.990029], [3.374796, 0.546839, 18.571968], [4.702941, 2.741842, 19.182842], [3.361674, 4.951052, 19.848598], [4.702941, 7.225585, 20.458748], [0.672751, 1.39425, 0.322666], [2.012602, 3.613284, 0.958418], [0.672751, 5.863391, 1.580067], [2.014136, 0.048481, 2.212747], [0.672751, 2.236037, 2.872957], [2.018833, 4.560082, 3.487192], [0.672751, 6.720436, 4.017055], [2.014766, 2.647776, 5.105559], [2.010423, 5.531742, 15.458181], [3.363528, 1.346603, 14.401968], [2.012435, 3.522924, 13.916661], [3.368677, 5.829031, 13.220583], [2.017704, 8.039275, 12.589969], [3.358606, 2.239695, 11.950969], [2.014456, 4.47067, 11.345235], [3.360397, 6.699231, 10.703156], [2.015753, 0.870051, 10.068087], [3.359751, 3.140517, 9.454168], [2.015932, 5.364125, 8.798631], [3.359706, 7.585256, 8.170591], [2.01609, 1.776231, 7.581931], [3.358937, 4.022363, 6.920417], [2.016448, 6.205512, 6.23601], [3.360064, 0.498362, 5.67585], [6.022254, 7.611177, 16.102709], [7.387203, 1.894532, 16.618264], [6.073331, 4.099841, 17.303625], [7.394679, 6.324592, 17.980162], [6.031086, 0.546839, 18.571968], [7.396307, 2.748553, 19.191407], [6.044208, 4.951052, 19.848598], [7.391115, 7.234006, 20.460506], [3.36866, 1.386246, 0.341151], [4.702941, 3.611346, 0.959687], [3.356335, 5.853698, 1.551318], [4.702941, 0.047282, 2.203293], [3.359772, 2.234245, 2.879817], [4.702941, 4.5612, 3.483825], [3.362744, 6.722778, 4.013611], [4.702941, 2.650199, 5.105849], [4.702941, 5.486709, 15.483007], [6.042354, 1.346603, 14.401968], [4.702941, 3.525547, 13.908085], [6.037206, 5.829031, 13.220583], [4.702941, 8.039409, 12.588932], [6.047277, 2.239695, 11.950969], [4.702941, 4.468871, 11.338779], [6.045486, 6.699231, 10.703156], [4.702941, 0.870622, 10.068223], [6.046131, 3.140517, 9.454168], [4.702941, 5.363824, 8.796005], [6.046176, 7.585256, 8.170591], [4.702941, 1.777093, 7.582519], [6.046946, 4.022363, 6.920417], [4.702941, 6.204402, 6.233151], [6.045818, 0.498362, 5.67585], [0.672751, 7.633827, 16.107811], [2.018679, 1.894532, 16.618264], [0.672751, 4.074535, 17.232153], [2.011203, 6.324592, 17.980162], [0.672751, 0.527395, 18.573949], [2.009575, 2.748553, 19.191407], [0.672751, 4.953155, 19.8306], [2.014768, 7.234006, 20.460506], [6.037222, 1.386246, 0.341151], [7.39328, 3.613284, 0.958418], [6.049547, 5.853698, 1.551318], [7.391747, 0.048481, 2.212747], [6.04611, 2.234245, 2.879817], [7.387049, 4.560082, 3.487192], [6.043138, 6.722778, 4.013611], [7.391116, 2.647776, 5.105559], [7.39546, 5.531742, 15.458181], [0.672751, 1.344927, 14.394046], [7.393447, 3.522924, 13.916661], [0.672751, 5.843165, 13.227612], [7.388179, 8.039275, 12.589969], [0.672751, 2.240198, 11.950184], [7.391427, 4.47067, 11.345235], [0.672751, 6.700122, 10.702222], [7.39013, 0.870051, 10.068087], [0.672751, 3.140759, 9.453314], [7.389951, 5.364125, 8.798631], [0.672751, 7.585416, 8.170155], [7.389793, 1.776231, 7.581931], [0.672751, 4.022557, 6.920558], [7.389435, 6.205512, 6.23601], [0.672751, 0.495648, 5.675998]]}, "relaxed_by_dft_angstrom": {"symbols": ["Rh", "Rh", "Rh", "Rh", "Rh", "Rh", "Rh", "Rh", "Rh", "Rh", "Rh", "Rh", "Rh", "Rh", "Rh", "Rh", "Rh", "Rh", "Rh", "Rh", "Rh", "Rh", "Rh", "Rh", "Rh", "Rh", "Rh", "Rh", "Rh", "Rh", "Rh", "Rh", "Rh", "Rh", "Rh", "Rh", "Rh", "Rh", "Rh", "Rh", "Rh", "Rh", "Rh", "Rh", "Rh", "Rh", "Rh", "Rh", "Rh", "Rh", "Rh", "Rh", "Rh", "Rh", "Rh", "Rh", "Rh", "Rh", "Rh", "Rh", "Rh", "Rh", "Rh", "Rh", "Rh", "Rh", "Ta", "Rh", "Rh", "Rh", "Rh", "Rh", "Rh", "Rh", "Rh", "Rh", "Rh", "Rh", "Rh", "Rh", "Rh", "Rh", "Rh", "Rh", "Rh", "Rh", "Rh", "Rh", "Rh", "Rh", "Rh", "Rh", "Rh", "Rh", "Rh", "Rh"], "cell": [[8.060381, 0.0, 0.0], [0.0, 8.060381, 0.0], [0.0, 0.0, 20.782022]], "positions": [[3.386281, 7.597531, 16.07887], [4.702941, 1.9119, 16.627839], [3.334766, 4.086805, 17.30624], [4.702941, 6.317726, 17.982511], [3.377967, 0.533689, 18.572573], [4.702941, 2.73519, 19.1879], [3.359095, 4.950192, 19.838812], [4.702941, 7.217065, 20.462071], [0.672751, 1.390031, 0.326332], [2.011695, 3.609704, 0.953157], [0.672751, 5.860746, 1.586783], [2.013644, 0.046663, 2.21547], [0.672751, 2.239938, 2.873224], [2.018231, 4.55721, 3.48243], [0.672751, 6.721002, 4.019907], [2.014567, 2.65299, 5.107591], [2.002278, 5.506546, 15.468518], [3.36711, 1.371946, 14.409167], [2.010615, 3.53208, 13.889145], [3.368556, 5.844224, 13.232723], [2.018214, 8.049287, 12.597651], [3.359628, 2.240266, 11.946726], [2.014602, 4.482833, 11.346991], [3.359767, 6.707799, 10.709319], [2.015969, 0.873118, 10.065842], [3.359427, 3.144475, 9.45426], [2.01587, 5.368854, 8.80386], [3.359538, 7.588346, 8.169931], [2.016023, 1.778282, 7.582319], [3.358173, 4.027543, 6.922567], [2.017123, 6.206847, 6.237304], [3.359603, 0.503191, 5.67067], [6.019602, 7.597531, 16.07887], [7.394365, 1.877065, 16.629429], [6.071117, 4.086805, 17.30624], [7.395845, 6.327895, 17.974464], [6.027915, 0.533689, 18.572573], [7.395854, 2.739504, 19.19136], [6.046787, 4.950192, 19.838812], [7.393987, 7.228327, 20.459767], [3.371262, 1.379959, 0.344868], [4.702941, 3.609011, 0.956623], [3.354193, 5.848451, 1.550433], [4.702941, 0.042147, 2.210104], [3.358442, 2.233889, 2.881971], [4.702941, 4.558832, 3.478416], [3.364548, 6.718825, 4.014994], [4.702941, 2.658697, 5.108978], [4.702941, 5.462283, 15.49085], [6.038772, 1.371946, 14.409167], [4.702941, 3.539296, 13.873174], [6.037327, 5.844224, 13.232723], [4.702941, 8.047408, 12.597304], [6.046254, 2.240266, 11.946726], [4.702941, 4.480658, 11.337009], [6.046115, 6.707799, 10.709319], [4.702941, 0.870618, 10.064161], [6.046455, 3.144475, 9.45426], [4.702941, 5.368381, 8.80088], [6.046344, 7.588346, 8.169931], [4.702941, 1.780314, 7.582464], [6.04771, 4.027543, 6.922567], [4.702941, 6.207759, 6.236087], [6.046279, 0.503191, 5.67067], [0.672751, 7.623251, 16.082798], [2.011517, 1.877065, 16.629429], [0.672751, 4.05678, 17.246385], [2.010038, 6.327895, 17.974464], [0.672751, 0.521219, 18.571783], [2.010029, 2.739504, 19.19136], [0.672751, 4.950798, 19.82356], [2.011895, 7.228327, 20.459767], [6.03462, 1.379959, 0.344868], [7.394188, 3.609704, 0.953157], [6.051689, 5.848451, 1.550433], [7.392239, 0.046663, 2.21547], [6.04744, 2.233889, 2.881971], [7.387652, 4.55721, 3.48243], [6.041334, 6.718825, 4.014994], [7.391315, 2.65299, 5.107591], [7.403604, 5.506546, 15.468518], [0.672751, 1.372196, 14.39696], [7.395267, 3.53208, 13.889145], [0.672751, 5.861668, 13.243137], [7.387668, 8.049287, 12.597651], [0.672751, 2.240124, 11.94419], [7.39128, 4.482833, 11.346991], [0.672751, 6.709787, 10.70801], [7.389913, 0.873118, 10.065842], [0.672751, 3.145, 9.453103], [7.390013, 5.368854, 8.80386], [0.672751, 7.588298, 8.171036], [7.38986, 1.778282, 7.582319], [0.672751, 4.027623, 6.922286], [7.38876, 6.206847, 6.237304], [0.672751, 0.498648, 5.674412]]}}, {"cell": "clean Σ5(100) twist boundary", "k_mesh": [4, 4, 2], "energy_eV": -641516.1895458375, "stress_GPa": [[0.8023, 0.0, -0.0], [0.0, 0.8023, -0.0], [-0.0, -0.0, -0.1472]], "total_site_moment_bohr_magnetons": 0.0, "start_made_by": "relaxation in the learned potential PET-OMat", "start_angstrom": {"symbols": ["Rh", "Rh", "Rh", "Rh", "Rh", "Rh", "Rh", "Rh", "Rh", "Rh", "Rh", "Rh", "Rh", "Rh", "Rh", "Rh", "Rh", "Rh", "Rh", "Rh", "Rh", "Rh", "Rh", "Rh", "Rh", "Rh", "Rh", "Rh", "Rh", "Rh", "Rh", "Rh", "Rh", "Rh", "Rh", "Rh", "Rh", "Rh", "Rh", "Rh", "Rh", "Rh", "Rh", "Rh", "Rh", "Rh", "Rh", "Rh", "Rh", "Rh", "Rh", "Rh", "Rh", "Rh", "Rh", "Rh", "Rh", "Rh", "Rh", "Rh", "Rh", "Rh", "Rh", "Rh", "Rh", "Rh", "Rh", "Rh", "Rh", "Rh", "Rh", "Rh", "Rh", "Rh", "Rh", "Rh", "Rh", "Rh", "Rh", "Rh", "Rh", "Rh", "Rh", "Rh", "Rh", "Rh", "Rh", "Rh", "Rh", "Rh", "Rh", "Rh", "Rh", "Rh", "Rh", "Rh", "Rh", "Rh", "Rh", "Rh"], "cell": [[8.060381, -2.686794, 0.0], [2.686794, 8.060381, 0.0], [0.0, 0.0, 19.503282]], "positions": [[8.083359, 2.701958, 15.791338], [2.668111, 2.695696, 15.791338], [2.692072, 5.36479, 15.791338], [8.062528, -2.67476, 15.519738], [8.059397, 0.032864, 15.791338], [9.422802, 4.045449, 17.599945], [4.035563, 4.025347, 17.599945], [6.715907, 1.372307, 17.599945], [1.328668, 1.352205, 17.599945], [1.345544, 4.042224, 17.627482], [0.002148, 0.012033, 0.010569], [8.048191, 0.004111, 0.010569], [8.054606, 2.713164, 0.010569], [2.696864, 2.68449, 0.010569], [2.703279, 5.393543, 0.010569], [1.328668, 1.352205, 1.924476], [1.345544, 4.042224, 1.896938], [9.422802, 4.045449, 1.924476], [4.035563, 4.025347, 1.924476], [6.715907, 1.372307, 1.924476], [2.668111, 2.695696, 3.733082], [2.692072, 5.36479, 3.733082], [5.375735, 2.698827, 4.004682], [8.059397, 0.032864, 3.733082], [8.083359, 2.701958, 3.733082], [2.972624, 6.206444, 13.484723], [7.778846, -0.80879, 13.484723], [7.241705, 2.98251, 13.484723], [9.405925, 1.35543, 13.756323], [3.509765, 2.415144, 13.484723], [7.537876, 1.098317, 11.676117], [1.602657, 2.174174, 11.676117], [9.148812, 3.22348, 11.676117], [3.213594, 4.299337, 11.676117], [5.375735, 2.698827, 11.64858], [9.405925, 1.35543, 9.76221], [3.480039, 2.423431, 9.76221], [2.964337, 6.176718, 9.76221], [7.787133, -0.779064, 9.76221], [7.271431, 2.974223, 9.76221], [3.213594, 4.299337, 7.848304], [8.062528, -2.67476, 7.875841], [7.537876, 1.098317, 7.848304], [1.602657, 2.174174, 7.848304], [9.148812, 3.22348, 7.848304], [7.778846, -0.80879, 6.039697], [7.241705, 2.98251, 6.039697], [9.405925, 1.35543, 5.768097], [3.509765, 2.415144, 6.039697], [2.972624, 6.206444, 6.039697], [2.709772, 0.015165, 15.791338], [8.041698, 5.382489, 15.791338], [5.378866, -0.008797, 15.791338], [5.375735, 2.698827, 15.519738], [5.372603, 5.406451, 15.791338], [4.049214, 1.358655, 17.599945], [6.722357, -1.34824, 17.599945], [4.029113, 6.745894, 17.599945], [6.702255, 4.038999, 17.599945], [4.032338, -1.331364, 17.627482], [5.375735, 2.698827, 0.010569], [5.361397, 5.377698, 0.010569], [2.681018, 0.026371, 0.010569], [8.070451, 5.371283, 0.010569], [5.390072, 0.019956, 0.010569], [6.702255, 4.038999, 1.924476], [4.032338, -1.331364, 1.896938], [4.049214, 1.358655, 1.924476], [6.722357, -1.34824, 1.924476], [4.029113, 6.745894, 1.924476], [8.041698, 5.382489, 3.733082], [5.378866, -0.008797, 3.733082], [8.062528, -2.67476, 4.004682], [5.372603, 5.406451, 3.733082], [2.709772, 0.015165, 3.733082], [5.659418, 0.832857, 13.484723], [5.092052, 4.564797, 13.484723], [1.868117, 0.295716, 13.484723], [4.032338, -1.331364, 13.756323], [8.883352, 5.101938, 13.484723], [4.851082, 6.471904, 11.676117], [6.976245, 4.860968, 11.676117], [3.775225, 0.536686, 11.676117], [5.900388, -1.07425, 11.676117], [8.062528, -2.67476, 11.64858], [4.032338, -1.331364, 9.76221], [8.853626, 5.110225, 9.76221], [5.65113, 0.803131, 9.76221], [5.100339, 4.594523, 9.76221], [1.897844, 0.287429, 9.76221], [5.900388, -1.07425, 7.848304], [5.375735, 2.698827, 7.875841], [4.851082, 6.471904, 7.848304], [6.976245, 4.860968, 7.848304], [3.775225, 0.536686, 7.848304], [5.092052, 4.564797, 6.039697], [1.868117, 0.295716, 6.039697], [4.032338, -1.331364, 5.768097], [8.883352, 5.101938, 6.039697], [5.659418, 0.832857, 6.039697]]}, "relaxed_by_dft_angstrom": {"symbols": ["Rh", "Rh", "Rh", "Rh", "Rh", "Rh", "Rh", "Rh", "Rh", "Rh", "Rh", "Rh", "Rh", "Rh", "Rh", "Rh", "Rh", "Rh", "Rh", "Rh", "Rh", "Rh", "Rh", "Rh", "Rh", "Rh", "Rh", "Rh", "Rh", "Rh", "Rh", "Rh", "Rh", "Rh", "Rh", "Rh", "Rh", "Rh", "Rh", "Rh", "Rh", "Rh", "Rh", "Rh", "Rh", "Rh", "Rh", "Rh", "Rh", "Rh", "Rh", "Rh", "Rh", "Rh", "Rh", "Rh", "Rh", "Rh", "Rh", "Rh", "Rh", "Rh", "Rh", "Rh", "Rh", "Rh", "Rh", "Rh", "Rh", "Rh", "Rh", "Rh", "Rh", "Rh", "Rh", "Rh", "Rh", "Rh", "Rh", "Rh", "Rh", "Rh", "Rh", "Rh", "Rh", "Rh", "Rh", "Rh", "Rh", "Rh", "Rh", "Rh", "Rh", "Rh", "Rh", "Rh", "Rh", "Rh", "Rh", "Rh"], "cell": [[8.060381, -2.686794, 0.0], [2.686794, 8.060381, 0.0], [0.0, 0.0, 19.503282]], "positions": [[8.09272, 2.694908, 15.78222], [2.65875, 2.702746, 15.78222], [2.685023, 5.35543, 15.78222], [8.062528, -2.674761, 15.528626], [8.066447, 0.042224, 15.78222], [9.417969, 4.045945, 17.601695], [4.03606, 4.030181, 17.601695], [6.71541, 1.367473, 17.601695], [1.333501, 1.351709, 17.601695], [1.345544, 4.042224, 17.639641], [0.002147, 0.012033, 0.010569], [8.04953, 7.3e-05, 0.010569], [8.050569, 2.711825, 0.010569], [2.700901, 2.685829, 0.010569], [2.701939, 5.397581, 0.010569], [1.333501, 1.351709, 1.922726], [1.345544, 4.042224, 1.884779], [9.417969, 4.045945, 1.922726], [4.03606, 4.030181, 1.922726], [6.71541, 1.367473, 1.922726], [2.65875, 2.702746, 3.7422], [2.685023, 5.35543, 3.7422], [5.375735, 2.698827, 3.995795], [8.066447, 0.042224, 3.7422], [8.09272, 2.694908, 3.7422], [2.9726, 6.218163, 13.493841], [7.778869, -0.820509, 13.493841], [7.229986, 2.982486, 13.493841], [9.405925, 1.35543, 13.747436], [3.521483, 2.415168, 13.493841], [7.535373, 1.094152, 11.674367], [1.606822, 2.171672, 11.674367], [9.144648, 3.225982, 11.674367], [3.216097, 4.303502, 11.674367], [5.375735, 2.698827, 11.63642], [9.405925, 1.35543, 9.76221], [3.477612, 2.426925, 9.76221], [2.960843, 6.174292, 9.76221], [7.790626, -0.776638, 9.76221], [7.273857, 2.970729, 9.76221], [3.216097, 4.303502, 7.850054], [8.062528, -2.674761, 7.888], [7.535373, 1.094152, 7.850054], [1.606822, 2.171672, 7.850054], [9.144648, 3.225982, 7.850054], [7.778869, -0.820509, 6.030579], [7.229986, 2.982486, 6.030579], [9.405925, 1.35543, 5.776985], [3.521483, 2.415168, 6.030579], [2.9726, 6.218163, 6.030579], [2.719132, 0.008115, 15.78222], [8.032337, 5.389539, 15.78222], [5.371816, -0.018158, 15.78222], [5.375735, 2.698827, 15.528626], [5.379654, 5.415812, 15.78222], [4.044381, 1.359152, 17.601695], [6.722853, -1.343407, 17.601695], [4.028616, 6.741061, 17.601695], [6.707088, 4.038502, 17.601695], [4.032338, -1.331364, 17.639641], [5.375735, 2.698827, 0.010569], [5.362737, 5.373661, 0.010569], [2.676981, 0.025032, 0.010569], [8.074489, 5.372622, 0.010569], [5.388733, 0.023993, 0.010569], [6.707088, 4.038502, 1.922726], [4.032338, -1.331364, 1.884779], [4.044381, 1.359152, 1.922726], [6.722853, -1.343407, 1.922726], [4.028616, 6.741061, 1.922726], [8.032337, 5.389539, 3.7422], [5.371816, -0.018158, 3.7422], [8.062528, -2.674761, 3.995795], [5.379654, 5.415812, 3.7422], [2.719132, 0.008115, 3.7422], [5.659394, 0.844576, 13.493841], [5.092076, 4.553078, 13.493841], [1.856399, 0.295693, 13.493841], [4.032338, -1.331364, 13.747436], [8.895071, 5.101961, 13.493841], [4.84858, 6.46774, 11.674367], [6.98041, 4.858465, 11.674367], [3.77106, 0.539189, 11.674367], [5.90289, -1.070086, 11.674367], [8.062528, -2.674761, 11.63642], [4.032338, -1.331364, 9.76221], [8.8512, 5.113719, 9.76221], [5.647637, 0.800705, 9.76221], [5.103833, 4.596949, 9.76221], [1.90027, 0.283935, 9.76221], [5.90289, -1.070086, 7.850054], [5.375735, 2.698827, 7.888], [4.84858, 6.46774, 7.850054], [6.98041, 4.858465, 7.850054], [3.77106, 0.539189, 7.850054], [5.092076, 4.553078, 6.030579], [1.856399, 0.295693, 6.030579], [4.032338, -1.331364, 5.776985], [8.895071, 5.101961, 6.030579], [5.659394, 0.844576, 6.030579]]}}, {"cell": "Σ5(100) twist boundary with one Ta", "site": "in place of one Rh, 0.1 Å from site 3, with like sites only 2.67 Å apart, 12 neighbours at 2.63–2.75 Å and the next at 3.74", "energy_from_the_grain_eV": -0.204, "k_mesh": [4, 4, 2], "energy_eV": -645047.7418809637, "stress_GPa": [[0.1031, 0.0445, 0.0302], [0.0445, 0.0668, -0.2343], [0.0302, -0.2343, -0.6889]], "total_site_moment_bohr_magnetons": 0.0, "start_made_by": "relaxation in the learned potential PET-OMat", "start_angstrom": {"symbols": ["Rh", "Rh", "Rh", "Rh", "Rh", "Rh", "Rh", "Rh", "Rh", "Rh", "Rh", "Rh", "Rh", "Rh", "Rh", "Rh", "Rh", "Ta", "Rh", "Rh", "Rh", "Rh", "Rh", "Rh", "Rh", "Rh", "Rh", "Rh", "Rh", "Rh", "Rh", "Rh", "Rh", "Rh", "Rh", "Rh", "Rh", "Rh", "Rh", "Rh", "Rh", "Rh", "Rh", "Rh", "Rh", "Rh", "Rh", "Rh", "Rh", "Rh", "Rh", "Rh", "Rh", "Rh", "Rh", "Rh", "Rh", "Rh", "Rh", "Rh", "Rh", "Rh", "Rh", "Rh", "Rh", "Rh", "Rh", "Rh", "Rh", "Rh", "Rh", "Rh", "Rh", "Rh", "Rh", "Rh", "Rh", "Rh", "Rh", "Rh", "Rh", "Rh", "Rh", "Rh", "Rh", "Rh", "Rh", "Rh", "Rh", "Rh", "Rh", "Rh", "Rh", "Rh", "Rh", "Rh", "Rh", "Rh", "Rh", "Rh"], "cell": [[8.060381, -2.686794, 0.0], [2.686794, 8.060381, 0.0], [0.0, 0.0, 19.503282]], "positions": [[8.097597, 2.678499, 15.783057], [2.656424, 2.680286, 15.778513], [2.693117, 5.33815, 15.777764], [8.06671, -2.684003, 15.533777], [8.0728, 0.029389, 15.782749], [9.424397, 4.029049, 17.597219], [4.05798, 3.999362, 17.583657], [6.708137, 1.338422, 17.585949], [1.348389, 1.347818, 17.592372], [1.353672, 4.026426, 17.63974], [0.010009, -0.010921, 0.00383], [8.055418, -0.016805, 0.012324], [8.06045, 2.697521, 0.012215], [2.70562, 2.661345, 0.009732], [2.702254, 5.376726, 0.011525], [1.334775, 1.296962, 1.924043], [1.351435, 4.020462, 1.88545], [9.435108, 4.02016, 1.985053], [4.01692, 4.010234, 1.928597], [6.720378, 1.375101, 1.92411], [2.652426, 2.657175, 3.744025], [2.70632, 5.298414, 3.781964], [5.36882, 2.703897, 4.004492], [8.075626, 0.007598, 3.732169], [8.071881, 2.629738, 3.761699], [2.967254, 6.240342, 13.498486], [7.772609, -0.800314, 13.492958], [7.22511, 3.007022, 13.502502], [9.403818, 1.371389, 13.747155], [3.519225, 2.440542, 13.490122], [7.530157, 1.118281, 11.680227], [1.60289, 2.196375, 11.679616], [9.139771, 3.25005, 11.679511], [3.209707, 4.328498, 11.678275], [5.373186, 2.72447, 11.640104], [9.400266, 1.383531, 9.769091], [3.473142, 2.452233, 9.768362], [2.956479, 6.202489, 9.768264], [7.786019, -0.747562, 9.769113], [7.270014, 2.99578, 9.768626], [3.208783, 4.330796, 7.85793], [8.060953, -2.640587, 7.896011], [7.528867, 1.122679, 7.85713], [1.60209, 2.201516, 7.857544], [9.140066, 3.254481, 7.858263], [7.773295, -0.791635, 6.040563], [7.223103, 3.027756, 6.047891], [9.396638, 1.374004, 5.78947], [3.518955, 2.446386, 6.041107], [2.963192, 6.251281, 6.043898], [2.726011, -0.013044, 15.781105], [8.036588, 5.374127, 15.783195], [5.380919, -0.030082, 15.775577], [5.374099, 2.695212, 15.530627], [5.385964, 5.401372, 15.782668], [4.045951, 1.340625, 17.600943], [6.730404, -1.360218, 17.600572], [4.033157, 6.721804, 17.602511], [6.715077, 4.018609, 17.602217], [4.025176, -1.338233, 17.627895], [5.379787, 2.680927, 0.007075], [5.366565, 5.354264, 0.01147], [2.687176, -0.000476, 0.011761], [8.082511, 5.352941, -0.001046], [5.39895, 0.007674, 0.006434], [6.721197, 4.023611, 1.927243], [4.074842, -1.356386, 1.885629], [4.050252, 1.336377, 1.922871], [6.726162, -1.371155, 1.928734], [4.03372, 6.712201, 1.935387], [8.022103, 5.381348, 3.763429], [5.386214, -0.024444, 3.753044], [8.083382, -2.677623, 3.994009], [5.395316, 5.402257, 3.742464], [2.739748, -0.023199, 3.749448], [5.653815, 0.867701, 13.496399], [5.086845, 4.576049, 13.491239], [1.853766, 0.320196, 13.502049], [4.034977, -1.315094, 13.750764], [8.892714, 5.125357, 13.492234], [4.842812, 6.492578, 11.679975], [6.976858, 4.882416, 11.678853], [3.766868, 0.56351, 11.679172], [5.897346, -1.047061, 11.677375], [8.058841, -2.649685, 11.640318], [4.026846, -1.30312, 9.770467], [8.847655, 5.139576, 9.768286], [5.64177, 0.828695, 9.768707], [5.098783, 4.62502, 9.769958], [1.89621, 0.310399, 9.771301], [5.898821, -1.039724, 7.856864], [5.370903, 2.730923, 7.897337], [4.841074, 6.495565, 7.860763], [6.976332, 4.891351, 7.860402], [3.767682, 0.570261, 7.860126], [5.084158, 4.583065, 6.04112], [1.859082, 0.326348, 6.040105], [4.013588, -1.289335, 5.822332], [8.895303, 5.132676, 6.044929], [5.655422, 0.877125, 6.034278]]}, "relaxed_by_dft_angstrom": {"symbols": ["Rh", "Rh", "Rh", "Rh", "Rh", "Rh", "Rh", "Rh", "Rh", "Rh", "Rh", "Rh", "Rh", "Rh", "Rh", "Rh", "Rh", "Ta", "Rh", "Rh", "Rh", "Rh", "Rh", "Rh", "Rh", "Rh", "Rh", "Rh", "Rh", "Rh", "Rh", "Rh", "Rh", "Rh", "Rh", "Rh", "Rh", "Rh", "Rh", "Rh", "Rh", "Rh", "Rh", "Rh", "Rh", "Rh", "Rh", "Rh", "Rh", "Rh", "Rh", "Rh", "Rh", "Rh", "Rh", "Rh", "Rh", "Rh", "Rh", "Rh", "Rh", "Rh", "Rh", "Rh", "Rh", "Rh", "Rh", "Rh", "Rh", "Rh", "Rh", "Rh", "Rh", "Rh", "Rh", "Rh", "Rh", "Rh", "Rh", "Rh", "Rh", "Rh", "Rh", "Rh", "Rh", "Rh", "Rh", "Rh", "Rh", "Rh", "Rh", "Rh", "Rh", "Rh", "Rh", "Rh", "Rh", "Rh", "Rh", "Rh"], "cell": [[8.060381, -2.686794, 0.0], [2.686794, 8.060381, 0.0], [0.0, 0.0, 19.503282]], "positions": [[8.093346, 2.674483, 15.785139], [2.659359, 2.675201, 15.77685], [2.695015, 5.337077, 15.778553], [8.067903, -2.685007, 15.541204], [8.073065, 0.025218, 15.786121], [9.423288, 4.025826, 17.60276], [4.059887, 3.996978, 17.58329], [6.707548, 1.332501, 17.587161], [1.349817, 1.348083, 17.59173], [1.354676, 4.026751, 17.638448], [0.005413, -0.019848, 0.010609], [8.054898, -0.022332, 0.01214], [8.063571, 2.696139, 0.01528], [2.702167, 2.657067, 0.008852], [2.69761, 5.374658, 0.013235], [1.327029, 1.294465, 1.926042], [1.34688, 4.02124, 1.888643], [9.439147, 4.016391, 1.994234], [4.011839, 4.008948, 1.926932], [6.725828, 1.3739, 1.920474], [2.655249, 2.650212, 3.743283], [2.70625, 5.29369, 3.785116], [5.369896, 2.696585, 3.99642], [8.072622, 0.005137, 3.733452], [8.066759, 2.630963, 3.759451], [2.965969, 6.242307, 13.500539], [7.773624, -0.796295, 13.493158], [7.228258, 3.010264, 13.50197], [9.40377, 1.375843, 13.744758], [3.518567, 2.447608, 13.488066], [7.530244, 1.121412, 11.679793], [1.603419, 2.198606, 11.67853], [9.140169, 3.254185, 11.677614], [3.210849, 4.332863, 11.67762], [5.373304, 2.727894, 11.640876], [9.400464, 1.386818, 9.769016], [3.472684, 2.455061, 9.767961], [2.957377, 6.204772, 9.766681], [7.786161, -0.743444, 9.769388], [7.269049, 3.000035, 9.766892], [3.209172, 4.331754, 7.857314], [8.060323, -2.636977, 7.894282], [7.528952, 1.129175, 7.855502], [1.600289, 2.20319, 7.857256], [9.141875, 3.258474, 7.858119], [7.774005, -0.786536, 6.042316], [7.22758, 3.035315, 6.047688], [9.396809, 1.374939, 5.798527], [3.517222, 2.448276, 6.039872], [2.96523, 6.251983, 6.043996], [2.725869, -0.014462, 15.781328], [8.037222, 5.370921, 15.787276], [5.382647, -0.031013, 15.773667], [5.374763, 2.691826, 15.529416], [5.38513, 5.396564, 15.78567], [4.046084, 1.337035, 17.602552], [6.730361, -1.365895, 17.6018], [4.030372, 6.720452, 17.603989], [6.716989, 4.014304, 17.605159], [4.021108, -1.33922, 17.625153], [5.379917, 2.679654, 0.00747], [5.364248, 5.35287, 0.011624], [2.685626, -0.005373, 0.014899], [8.085422, 5.346241, 0.000831], [5.401061, 0.003211, 0.00646], [6.721356, 4.023867, 1.925577], [4.077413, -1.363322, 1.887563], [4.049466, 1.33165, 1.920082], [6.729523, -1.3783, 1.928719], [4.028735, 6.705597, 1.935275], [8.022434, 5.377196, 3.763741], [5.385474, -0.024073, 3.751117], [8.082601, -2.686144, 3.98162], [5.393518, 5.393883, 3.741326], [2.738894, -0.027278, 3.747756], [5.652436, 0.870127, 13.49603], [5.08766, 4.583579, 13.490416], [1.857803, 0.324286, 13.502205], [4.037061, -1.310222, 13.742763], [8.891989, 5.129635, 13.493177], [4.842593, 6.496168, 11.680532], [6.97721, 4.885654, 11.679651], [3.768206, 0.566221, 11.67756], [5.898827, -1.043251, 11.675813], [8.058666, -2.646416, 11.642389], [4.02768, -1.301736, 9.76828], [8.849338, 5.142862, 9.767382], [5.64106, 0.832437, 9.76773], [5.098629, 4.627527, 9.769117], [1.896116, 0.312639, 9.770624], [5.899772, -1.036197, 7.857026], [5.369536, 2.732968, 7.892957], [4.842224, 6.499253, 7.859754], [6.975808, 4.8948, 7.861301], [3.767564, 0.574413, 7.860819], [5.081369, 4.588283, 6.040157], [1.862601, 0.327431, 6.038377], [4.017983, -1.287685, 5.820785], [8.893315, 5.141131, 6.048557], [5.655893, 0.878145, 6.032235]]}}, {"cell": "Σ5(100) twist boundary with one Ta", "site": "in place of one Rh, 0.0 Å from site 2, 12 neighbours at 2.72–2.80 Å and the next at 3.75", "energy_from_the_grain_eV": 0.014, "k_mesh": [4, 4, 2], "energy_eV": -645047.5213347335, "stress_GPa": [[0.2805, 0.0, -0.0], [0.0, 0.2805, -0.0], [-0.0, -0.0, -0.8588]], "total_site_moment_bohr_magnetons": 0.0, "start_made_by": "relaxation in the learned potential PET-OMat", "start_angstrom": {"symbols": ["Rh", "Rh", "Rh", "Rh", "Rh", "Rh", "Rh", "Rh", "Rh", "Rh", "Rh", "Rh", "Rh", "Rh", "Rh", "Rh", "Rh", "Rh", "Rh", "Rh", "Rh", "Rh", "Rh", "Rh", "Rh", "Rh", "Rh", "Rh", "Rh", "Rh", "Rh", "Rh", "Rh", "Rh", "Rh", "Rh", "Rh", "Rh", "Rh", "Rh", "Rh", "Rh", "Rh", "Rh", "Rh", "Rh", "Rh", "Rh", "Rh", "Rh", "Rh", "Rh", "Rh", "Rh", "Rh", "Rh", "Rh", "Rh", "Rh", "Rh", "Rh", "Rh", "Rh", "Rh", "Rh", "Rh", "Rh", "Rh", "Rh", "Rh", "Rh", "Rh", "Rh", "Rh", "Rh", "Rh", "Rh", "Rh", "Rh", "Rh", "Rh", "Rh", "Rh", "Rh", "Rh", "Rh", "Rh", "Rh", "Rh", "Rh", "Rh", "Rh", "Rh", "Rh", "Rh", "Rh", "Rh", "Ta", "Rh", "Rh"], "cell": [[8.060381, -2.686794, 0.0], [2.686794, 8.060381, 0.0], [0.0, 0.0, 19.503282]], "positions": [[8.092457, 2.6974, 15.786097], [2.660447, 2.707193, 15.786097], [2.684763, 5.359878, 15.786097], [8.063245, -2.671292, 15.533581], [8.068141, 0.044713, 15.786097], [9.4152, 4.047355, 17.605604], [4.034719, 4.037136, 17.605604], [6.718186, 1.367456, 17.605604], [1.337704, 1.357236, 17.605604], [1.346261, 4.045693, 17.638288], [0.002864, 0.015502, 0.008133], [8.052286, 0.000556, 0.010834], [8.048301, 2.713255, 0.010834], [2.704603, 2.691336, 0.010834], [2.700618, 5.404035, 0.010834], [1.320828, 1.367824, 1.911294], [1.346261, 4.045693, 1.890273], [9.432077, 4.036768, 1.911294], [4.024132, 4.020259, 1.911294], [6.728773, 1.384332, 1.911294], [2.660224, 2.70123, 3.742485], [2.690725, 5.359655, 3.742485], [5.376452, 2.702296, 3.998968], [8.062178, 0.044936, 3.742485], [8.09268, 2.703363, 3.742485], [2.975151, 6.218492, 13.49986], [7.777752, -0.813901, 13.49986], [7.233843, 2.987789, 13.49986], [9.406642, 1.358899, 13.759581], [3.51906, 2.416802, 13.49986], [7.535892, 1.098211, 11.684989], [1.606949, 2.174942, 11.684989], [9.145955, 3.229649, 11.684989], [3.217013, 4.30638, 11.684989], [5.376452, 2.702296, 11.64676], [9.406642, 1.358899, 9.77245], [3.477651, 2.449223, 9.786189], [2.94273, 6.177082, 9.786189], [7.810173, -0.772491, 9.786189], [7.275253, 2.955368, 9.786189], [3.219106, 4.30146, 7.860214], [8.063245, -2.671292, 7.89679], [7.533799, 1.103131, 7.860214], [1.602029, 2.172849, 7.860214], [9.150875, 3.231742, 7.860214], [7.756221, -0.805365, 6.031454], [7.242378, 3.00932, 6.031454], [9.406642, 1.358899, 5.782285], [3.510525, 2.395271, 6.031454], [2.996682, 6.209957, 6.031454], [2.720491, 0.012714, 15.785595], [8.032412, 5.391877, 15.785595], [5.373664, -0.015331, 15.785595], [5.376452, 2.702296, 15.533581], [5.379241, 5.419922, 15.785595], [4.046715, 1.36367, 17.601908], [6.724619, -1.341555, 17.601908], [4.028284, 6.746146, 17.601908], [6.706188, 4.040921, 17.601908], [4.033055, -1.327895, 17.6403], [5.376452, 2.702296, 0.008133], [5.361933, 5.375972, 0.009387], [2.676541, 0.030021, 0.009387], [8.076364, 5.37457, 0.009387], [5.390971, 0.028619, 0.009387], [6.708641, 4.043446, 1.921247], [4.033055, -1.327895, 1.868357], [4.044262, 1.361146, 1.921247], [6.722094, -1.339102, 1.921247], [4.030809, 6.743693, 1.921247], [8.02466, 5.407316, 3.734732], [5.358225, -0.023083, 3.734732], [8.063245, -2.671292, 3.998968], [5.39468, 5.427674, 3.734732], [2.728243, -0.002725, 3.734732], [5.659433, 0.849952, 13.501186], [5.093472, 4.55464, 13.501186], [1.855209, 0.298484, 13.501186], [4.033055, -1.327895, 13.754388], [8.897695, 5.106108, 13.501186], [4.848606, 6.471354, 11.681958], [6.980982, 4.861242, 11.681958], [3.771923, 0.543349, 11.681958], [5.904298, -1.066763, 11.681958], [8.063245, -2.671292, 11.64676], [4.033055, -1.327895, 9.782864], [8.850449, 5.115951, 9.773801], [5.649591, 0.802706, 9.773801], [5.103313, 4.601885, 9.773801], [1.902455, 0.288641, 9.773801], [5.894696, -1.066596, 7.860607], [5.376452, 2.702296, 7.89679], [4.858208, 6.471187, 7.860607], [6.981149, 4.870844, 7.860607], [3.771756, 0.533747, 7.860607], [5.094431, 4.554199, 6.038057], [1.854769, 0.297524, 6.038057], [4.033055, -1.327895, 5.811621], [8.898136, 5.107067, 6.038057], [5.658474, 0.850392, 6.038057]]}, "relaxed_by_dft_angstrom": {"symbols": ["Rh", "Rh", "Rh", "Rh", "Rh", "Rh", "Rh", "Rh", "Rh", "Rh", "Rh", "Rh", "Rh", "Rh", "Rh", "Rh", "Rh", "Rh", "Rh", "Rh", "Rh", "Rh", "Rh", "Rh", "Rh", "Rh", "Rh", "Rh", "Rh", "Rh", "Rh", "Rh", "Rh", "Rh", "Rh", "Rh", "Rh", "Rh", "Rh", "Rh", "Rh", "Rh", "Rh", "Rh", "Rh", "Rh", "Rh", "Rh", "Rh", "Rh", "Rh", "Rh", "Rh", "Rh", "Rh", "Rh", "Rh", "Rh", "Rh", "Rh", "Rh", "Rh", "Rh", "Rh", "Rh", "Rh", "Rh", "Rh", "Rh", "Rh", "Rh", "Rh", "Rh", "Rh", "Rh", "Rh", "Rh", "Rh", "Rh", "Rh", "Rh", "Rh", "Rh", "Rh", "Rh", "Rh", "Rh", "Rh", "Rh", "Rh", "Rh", "Rh", "Rh", "Rh", "Rh", "Rh", "Rh", "Ta", "Rh", "Rh"], "cell": [[8.060381, -2.686794, 0.0], [2.686794, 8.060381, 0.0], [0.0, 0.0, 19.503282]], "positions": [[8.089898, 2.697821, 15.787139], [2.663006, 2.70677, 15.787139], [2.685184, 5.362437, 15.787139], [8.063245, -2.671292, 15.538555], [8.06772, 0.042154, 15.787139], [9.41579, 4.048563, 17.604765], [4.035926, 4.036545, 17.604765], [6.716978, 1.368047, 17.604765], [1.337113, 1.356029, 17.604765], [1.346261, 4.045693, 17.635543], [0.002864, 0.015502, 0.010672], [8.050866, 0.003259, 0.009348], [8.051003, 2.714675, 0.009348], [2.701901, 2.689916, 0.009348], [2.702038, 5.401332, 0.009348], [1.323811, 1.367524, 1.9099], [1.346261, 4.045693, 1.8885], [9.429092, 4.037067, 1.9099], [4.02443, 4.023243, 1.9099], [6.728474, 1.381349, 1.9099], [2.664572, 2.706928, 3.742933], [2.685027, 5.364004, 3.742933], [5.376452, 2.702296, 3.999688], [8.067877, 0.040588, 3.742933], [8.088332, 2.697664, 3.742933], [2.972862, 6.218202, 13.4997], [7.780042, -0.813611, 13.4997], [7.234133, 2.985499, 13.4997], [9.406642, 1.358899, 13.759391], [3.518771, 2.419092, 13.4997], [7.537663, 1.094583, 11.686228], [1.610577, 2.176713, 11.686228], [9.142327, 3.227878, 11.686228], [3.215241, 4.310008, 11.686228], [5.376452, 2.702296, 11.646823], [9.406642, 1.358899, 9.772764], [3.479507, 2.45097, 9.784359], [2.940984, 6.178938, 9.784359], [7.81192, -0.774347, 9.784359], [7.273397, 2.953621, 9.784359], [3.221665, 4.298787, 7.858844], [8.063245, -2.671292, 7.894389], [7.531239, 1.105805, 7.858844], [1.599355, 2.170289, 7.858844], [9.153549, 3.234302, 7.858844], [7.743119, -0.796904, 6.032977], [7.25084, 3.022422, 6.032977], [9.406642, 1.358899, 5.790748], [3.502064, 2.382169, 6.032977], [3.009785, 6.201495, 6.032977], [2.720737, 0.013781, 15.784959], [8.032167, 5.390811, 15.784959], [5.374731, -0.015576, 15.784959], [5.376452, 2.702296, 15.538555], [5.378173, 5.420168, 15.784959], [4.046599, 1.362705, 17.602771], [6.723655, -1.341438, 17.602771], [4.029249, 6.74603, 17.602771], [6.706305, 4.041886, 17.602771], [4.033055, -1.327895, 17.639195], [5.376452, 2.702296, 0.010672], [5.361449, 5.376447, 0.009544], [2.677016, 0.030505, 0.009544], [8.075888, 5.374086, 0.009544], [5.391455, 0.028144, 0.009544], [6.705405, 4.041853, 1.922424], [4.033055, -1.327895, 1.871834], [4.047499, 1.362738, 1.922424], [6.723688, -1.342339, 1.922424], [4.029216, 6.74693, 1.922424], [8.025963, 5.406623, 3.733168], [5.358918, -0.021781, 3.733168], [8.063245, -2.671292, 3.999688], [5.393985, 5.426372, 3.733168], [2.726941, -0.002031, 3.733168], [5.658876, 0.848676, 13.500299], [5.094027, 4.555915, 13.500299], [1.856484, 0.297927, 13.500299], [4.033055, -1.327895, 13.74913], [8.89642, 5.106665, 13.500299], [4.847735, 6.471922, 11.680466], [6.980414, 4.860372, 11.680466], [3.77249, 0.544219, 11.680466], [5.905169, -1.06733, 11.680466], [8.063245, -2.671292, 11.646823], [4.033055, -1.327895, 9.778782], [8.850929, 5.114777, 9.772709], [5.650764, 0.803185, 9.772709], [5.10214, 4.601406, 9.772709], [1.901975, 0.289814, 9.772709], [5.892701, -1.071171, 7.860265], [5.376452, 2.702296, 7.894389], [4.860203, 6.475762, 7.860265], [6.976573, 4.87284, 7.860265], [3.776331, 0.531751, 7.860265], [5.099273, 4.55689, 6.039068], [1.857459, 0.292682, 6.039068], [4.033055, -1.327895, 5.825259], [8.895445, 5.11191, 6.039068], [5.653631, 0.847701, 6.039068]]}}, {"cell": "Σ5(100) twist boundary with one Ta", "site": "in place of one Rh, 0.1 Å from site 1, with like sites only 2.46 Å apart, 10 neighbours at 2.46–2.73 Å and the next at 3.35", "energy_from_the_grain_eV": 0.064, "k_mesh": [4, 4, 2], "energy_eV": -645047.4717767774, "stress_GPa": [[0.1942, 0.028, 0.0612], [0.028, 0.1875, 0.0954], [0.0612, 0.0954, -0.8027]], "total_site_moment_bohr_magnetons": 0.0, "start_made_by": "relaxation in the learned potential PET-OMat", "start_angstrom": {"symbols": ["Rh", "Rh", "Rh", "Rh", "Rh", "Rh", "Rh", "Rh", "Rh", "Rh", "Rh", "Rh", "Rh", "Rh", "Rh", "Rh", "Rh", "Rh", "Rh", "Rh", "Rh", "Rh", "Rh", "Rh", "Rh", "Rh", "Rh", "Rh", "Rh", "Rh", "Rh", "Rh", "Rh", "Rh", "Rh", "Rh", "Rh", "Rh", "Rh", "Rh", "Rh", "Rh", "Rh", "Rh", "Rh", "Rh", "Rh", "Rh", "Rh", "Rh", "Rh", "Rh", "Rh", "Rh", "Rh", "Rh", "Rh", "Rh", "Rh", "Rh", "Rh", "Rh", "Rh", "Rh", "Rh", "Rh", "Rh", "Rh", "Rh", "Rh", "Rh", "Rh", "Rh", "Rh", "Ta", "Rh", "Rh", "Rh", "Rh", "Rh", "Rh", "Rh", "Rh", "Rh", "Rh", "Rh", "Rh", "Rh", "Rh", "Rh", "Rh", "Rh", "Rh", "Rh", "Rh", "Rh", "Rh", "Rh", "Rh", "Rh"], "cell": [[8.060381, -2.686794, 0.0], [2.686794, 8.060381, 0.0], [0.0, 0.0, 19.503282]], "positions": [[8.10435, 2.705036, 15.777048], [2.668296, 2.71203, 15.784453], [2.694779, 5.367981, 15.784073], [8.066106, -2.666793, 15.530869], [8.078905, 0.049596, 15.78549], [9.42715, 4.061432, 17.600416], [4.049033, 4.040123, 17.596289], [6.729595, 1.372307, 17.600592], [1.345437, 1.360871, 17.604571], [1.360585, 4.0537, 17.636981], [0.019226, 0.021041, 0.010153], [8.047814, 0.026735, -0.005068], [8.0626, 2.723392, 0.006911], [2.715481, 2.696185, 0.006308], [2.698628, 5.390485, -0.015947], [1.355267, 1.363193, 1.920777], [1.367513, 4.064756, 1.876631], [9.427967, 4.062485, 1.918738], [4.048581, 4.05145, 1.919692], [6.730697, 1.367612, 1.92604], [2.666695, 2.739033, 3.737466], [2.699407, 5.398952, 3.743023], [5.368409, 2.660774, 4.001692], [8.113832, 0.051536, 3.749446], [8.101076, 2.704828, 3.741466], [2.963163, 6.218556, 13.49428], [7.769581, -0.82207, 13.500739], [7.217531, 2.980894, 13.500039], [9.399658, 1.357019, 13.752206], [3.511162, 2.410617, 13.497066], [7.524117, 1.093101, 11.682359], [1.595486, 2.168553, 11.680658], [9.134245, 3.220012, 11.682871], [3.204765, 4.299686, 11.683629], [5.363837, 2.696822, 11.644382], [9.392376, 1.353736, 9.771951], [3.465369, 2.424587, 9.770181], [2.948404, 6.168866, 9.772992], [7.778709, -0.777749, 9.773123], [7.261383, 2.965436, 9.771851], [3.206409, 4.301497, 7.85769], [8.01932, -2.68125, 7.915961], [7.521907, 1.090686, 7.856228], [1.590906, 2.185666, 7.871115], [9.133166, 3.219423, 7.854373], [7.768004, -0.824013, 6.033301], [7.217108, 2.975746, 6.031098], [9.40583, 1.356183, 5.788117], [3.51043, 2.394431, 6.033889], [2.969518, 6.217045, 6.043765], [2.729967, 0.018734, 15.780064], [8.037177, 5.400636, 15.787526], [5.383293, -0.011443, 15.783287], [5.381971, 2.701383, 15.534167], [5.389784, 5.426425, 15.780935], [4.056435, 1.369692, 17.602871], [6.734686, -1.334327, 17.600837], [4.03916, 6.751042, 17.602332], [6.714936, 4.046785, 17.599788], [4.042747, -1.318724, 17.642052], [5.403376, 2.729962, -0.011719], [5.370881, 5.391143, 0.010418], [2.688281, 0.036521, 0.006734], [8.101035, 5.371031, -0.005392], [5.400236, 0.037289, 0.009992], [6.712223, 4.041994, 1.915181], [4.039442, -1.315117, 1.877327], [4.058415, 1.367417, 1.923111], [6.738996, -1.335315, 1.918008], [4.049076, 6.774051, 1.939569], [8.023139, 5.393479, 3.740579], [5.39864, -0.029016, 3.753496], [8.090984, -2.659828, 3.994137], [5.398783, 5.422215, 3.751486], [2.755773, 0.035245, 3.809691], [5.648718, 0.842411, 13.494623], [5.079641, 4.551178, 13.50132], [1.845808, 0.293511, 13.498507], [4.024536, -1.331278, 13.751297], [8.885375, 5.098797, 13.499282], [4.838266, 6.464693, 11.680313], [6.972328, 4.854254, 11.681607], [3.760746, 0.535537, 11.679956], [5.891753, -1.073388, 11.68394], [8.05107, -2.677529, 11.642814], [4.020707, -1.336764, 9.771416], [8.837347, 5.109285, 9.775007], [5.639102, 0.797278, 9.773023], [5.093184, 4.589141, 9.774383], [1.88723, 0.280762, 9.768549], [5.89177, -1.076067, 7.856809], [5.362478, 2.693188, 7.896889], [4.837032, 6.451573, 7.874158], [6.973132, 4.840588, 7.866416], [3.759306, 0.533482, 7.871431], [5.084457, 4.545731, 6.042467], [1.843407, 0.286406, 6.079276], [4.019197, -1.33664, 5.78512], [8.884057, 5.095517, 6.03225], [5.642098, 0.838923, 6.049547]]}, "relaxed_by_dft_angstrom": {"symbols": ["Rh", "Rh", "Rh", "Rh", "Rh", "Rh", "Rh", "Rh", "Rh", "Rh", "Rh", "Rh", "Rh", "Rh", "Rh", "Rh", "Rh", "Rh", "Rh", "Rh", "Rh", "Rh", "Rh", "Rh", "Rh", "Rh", "Rh", "Rh", "Rh", "Rh", "Rh", "Rh", "Rh", "Rh", "Rh", "Rh", "Rh", "Rh", "Rh", "Rh", "Rh", "Rh", "Rh", "Rh", "Rh", "Rh", "Rh", "Rh", "Rh", "Rh", "Rh", "Rh", "Rh", "Rh", "Rh", "Rh", "Rh", "Rh", "Rh", "Rh", "Rh", "Rh", "Rh", "Rh", "Rh", "Rh", "Rh", "Rh", "Rh", "Rh", "Rh", "Rh", "Rh", "Rh", "Ta", "Rh", "Rh", "Rh", "Rh", "Rh", "Rh", "Rh", "Rh", "Rh", "Rh", "Rh", "Rh", "Rh", "Rh", "Rh", "Rh", "Rh", "Rh", "Rh", "Rh", "Rh", "Rh", "Rh", "Rh", "Rh"], "cell": [[8.060381, -2.686794, 0.0], [2.686794, 8.060381, 0.0], [0.0, 0.0, 19.503282]], "positions": [[8.103134, 2.710207, 15.774967], [2.669932, 2.713536, 15.78649], [2.696293, 5.367457, 15.783607], [8.066811, -2.664083, 15.537655], [8.07401, 0.04986, 15.785696], [9.42941, 4.060188, 17.596559], [4.0483, 4.0414, 17.597561], [6.724924, 1.379316, 17.597542], [1.34436, 1.362377, 17.604763], [1.354223, 4.05323, 17.632938], [0.019789, 0.02313, 0.010571], [8.044907, 0.031072, -0.005103], [8.062548, 2.725627, 0.00697], [2.711932, 2.695121, 0.008849], [2.697669, 5.390186, -0.017156], [1.35338, 1.364946, 1.918074], [1.369435, 4.064061, 1.880326], [9.430479, 4.065059, 1.923189], [4.046266, 4.049354, 1.91838], [6.732248, 1.373415, 1.92729], [2.678106, 2.735604, 3.737732], [2.703914, 5.40683, 3.74415], [5.367732, 2.645656, 3.987689], [8.121105, 0.046945, 3.749544], [8.104958, 2.708511, 3.74367], [2.961137, 6.216676, 13.494752], [7.770272, -0.822348, 13.500793], [7.218943, 2.977277, 13.497622], [9.398215, 1.354854, 13.74729], [3.508629, 2.408415, 13.49805], [7.525398, 1.090492, 11.683527], [1.595778, 2.165985, 11.680292], [9.134628, 3.218156, 11.681359], [3.205407, 4.298088, 11.682925], [5.362785, 2.694087, 11.646405], [9.39269, 1.352267, 9.770607], [3.464775, 2.421762, 9.771219], [2.948159, 6.168634, 9.771712], [7.779646, -0.78, 9.770528], [7.262571, 2.962726, 9.772128], [3.209917, 4.299946, 7.85924], [8.020591, -2.682106, 7.90733], [7.52174, 1.091387, 7.855772], [1.587816, 2.185595, 7.869419], [9.133419, 3.217993, 7.849866], [7.764017, -0.818462, 6.032829], [7.214157, 2.974817, 6.027943], [9.40709, 1.352303, 5.790817], [3.506027, 2.396641, 6.044204], [2.970874, 6.21277, 6.048128], [2.728121, 0.022865, 15.781075], [8.041136, 5.40689, 15.787878], [5.384263, -0.005533, 15.787199], [5.382044, 2.706228, 15.539318], [5.391447, 5.428055, 15.781085], [4.055253, 1.373006, 17.605149], [6.733679, -1.33082, 17.603885], [4.039408, 6.752049, 17.603768], [6.718225, 4.052643, 17.598436], [4.042704, -1.314722, 17.642251], [5.403046, 2.73315, -0.007776], [5.372719, 5.39277, 0.011476], [2.689019, 0.039124, 0.010271], [8.102473, 5.371327, -0.005007], [5.399035, 0.040155, 0.01584], [6.712875, 4.048783, 1.917707], [4.037974, -1.315715, 1.87933], [4.061505, 1.368318, 1.92696], [6.737471, -1.33489, 1.916197], [4.042772, 6.771355, 1.932052], [8.010996, 5.399479, 3.74602], [5.401562, -0.025831, 3.751453], [8.104843, -2.655174, 3.987193], [5.392409, 5.427568, 3.752568], [2.735079, 0.028242, 3.800109], [5.64848, 0.839092, 13.49441], [5.079401, 4.551154, 13.502206], [1.847405, 0.288984, 13.498003], [4.024756, -1.333526, 13.747587], [8.884502, 5.095002, 13.500325], [4.836598, 6.461912, 11.678382], [6.971222, 4.852299, 11.681535], [3.759951, 0.533098, 11.679792], [5.891813, -1.075339, 11.684021], [8.050096, -2.678951, 11.643898], [4.021536, -1.33993, 9.772454], [8.835494, 5.106682, 9.774963], [5.640773, 0.793444, 9.773919], [5.094101, 4.584452, 9.773896], [1.885607, 0.278725, 9.766803], [5.892182, -1.082362, 7.856182], [5.363597, 2.691779, 7.897894], [4.840332, 6.452089, 7.872656], [6.970076, 4.839347, 7.863324], [3.76365, 0.532362, 7.873415], [5.082641, 4.540218, 6.038893], [1.863626, 0.282791, 6.083432], [4.013202, -1.331879, 5.793728], [8.88958, 5.09797, 6.024753], [5.640773, 0.838385, 6.051228]]}}], "run_times": ["r²SCAN equation of state in the DFT code (1 atoms): 7 s on 16 vCPUs (AMD EPYC).", "vibrations with the learned potential PET-OMat (108 atoms): 112 s on 16 vCPUs (AMD EPYC).", "search for sites, and vibrations, with the learned potential PET-OMat, 4 runs (88 to 108 atoms): 80 to 203 s each on 16 vCPUs (AMD EPYC).", "r²SCAN relaxation, 14 runs (88 to 108 atoms): 40 to 431 s each on 16 vCPUs (AMD EPYC, Intel Xeon).", "search for the boundary's structure with the learned potential PET-OMat, 3 runs (88 to 100 atoms): 59 to 96 s each on 16 vCPUs (AMD EPYC)."]}